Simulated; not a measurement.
{"material": "Te in Pd at 700 K", "family": "solutes at the grain boundaries of liners, plugs and other chip metals", "design": {"metal": "Pd", "solute": "Te", "kelvin": 700}, "subject": "A solute's segregation to high-angle grain boundaries of a metal", "method": "The DFT code: r²SCAN with PAW at 420 eV and Gaussian smearing of 0.2 eV, extrapolated to none, with spin where the host is Co, and a starting spin on solutes that may keep one. One solute lies in a crystal of 96 to 128 atoms, or at one of three high-angle boundaries in a periodic bicrystal of 80 to 112. The learned potential PET-OMat (or PET-MAD, for Ti, and for O and F in Co, Mo and W) picks up to four sites at each, and DFT relaxes them. The boundaries' widths, the harmonic vibrations and the thermal expansion come from such a potential. White and Coghlan's isotherm combines the sites. Each energy is corrected, from DFT's stress, for the strain that the cell would release if the grain could swell or the boundary widen. The boundary's stiffness is the potential's.", "check_against_measurements": {"summary": "No usable free energy of one solute was found measured in any of these metals, so the checks are on others. On fourteen pairs in Cu, Ni, Al, Pt and Nb, the change between two solutes was 0.28 eV off, against 0.46 for predicting no change, and on ten in Fe it was 0.55 against 0.35, mostly since P and S were 1.1 and 0.7 eV too strong, with nearly every large change in the right direction. The measured values were about 0.6 of ours, so the error grows with the strength. Four pairs in hcp metals were checked, which is too few for a verdict. Ca and Y in Mg (−0.37 and −0.25 eV) were near the −0.32 and −0.27 that we derived from single boundaries' profiles (Mouhib 2024, whose own value from the peak is about −0.16, and Robson 2016). Co and Cr in Zr were too strong by 1.2 and 0.5 eV, against tracer diffusion's −0.07 and 0 (Corvalán Moya 2007), and the cause is unchecked. In an as-grown Ru film, which needn't be at equilibrium, one impurity that segregates in our calculation wasn't enriched at the boundaries (Wang and co-workers). Nothing checks the deepest site or the added volume, and the clean boundaries' energies, which the reports print, failed a check against hot metals, by threefold in W and Mo.", "properties": {"free energy of segregation to the boundaries": {"bar": "unchecked", "least_change_taken_as_resolved": "0.7 eV"}}, "failed": {"a clean boundary's energy": "an error in a change of 0.60 in the logarithm, against a bar of 0.30 and 0.50 for predicting no change"}}, "limits": "Three ordered boundaries stand for a polycrystal's. The sites fill independently, so solutes neither attract nor repel one another, beyond their own images 5 to 10 Å away. Whether the solute would dissolve or precipitate isn't tested. A site is set aside if the boundary rebuilds around it and stays so without the solute. In the small cell one grain can slide about 1 Å towards a solute. Such sites are kept, and their number is rough. A solute with no preference comes out near −0.05 eV, since the sites that are counted can make several monolayers. The boundaries in Ti, hcp Co and Au include twins or other boundaries of low energy, since some that are more general rebuild in the potential. r²SCAN in the DFT code gives hcp Co a fault of −75 mJ/m², against a measured 27 (Korner 1983), and magnetises Pd, which is held nonmagnetic here. The causes are unchecked. A solute with spin starts from one state in each cell, and no lower one is sought. In test cells of non-magnetic metals, of which only Cu's had a grain boundary, other starts lowered none by more than 0.13 eV, except Co in Au (0.7 eV). At the twist boundaries of Ti and hcp Co, the k-mesh lacks some of the cell's symmetry along its long axis, which the DFT code may warn of. The effect wasn't measured.", "values": [{"property": "volume that one dissolved atom adds", "value": 5.406, "unit": "Å³"}, {"property": "free energy of segregation to the boundaries", "value": -0.585, "unit": "eV"}, {"property": "segregation energy at the deepest site that was calculated", "value": -0.922, "unit": "eV"}], "free_energy_of_segregation_eV_by_kelvin": {"400": -0.671, "500": -0.638, "600": -0.61, "700": -0.585, "800": -0.561, "900": -0.538}, "report": "Pd is fcc here, with a = 3.908 Å and a bulk modulus of 184 GPa.\nIn the grain, Te (in place of one Pd, 12 neighbours at 2.78 Å and the next at 3.92) changes the volume by +5.41 Å³, or +36% of one Pd atom's. The learned potential PET-OMat relaxed that cell, and r²SCAN's forces on it were too small to ask for a further step.\nThe energy to move one Te from the grain to each site, without vibrations, so that a negative one attracts it. The learned potential PET-OMat picked and first relaxed these sites, and r²SCAN in the DFT code relaxed them further wherever its forces asked for that. A site's number names a place in that clean boundary, and is the same for every solute in this metal. Its count can take in other sites that are nearly alike.\n  Σ5(210) tilt, clean 0.96 J/m² at 0 K:\n    -0.92 eV, counted as 11.7 sites/nm² (in place of one Pd, 0.2 Å from site 1, 9 neighbours at 2.47–2.80 Å and the next at 3.39)\n    -0.46 eV, counted as 1.5 sites/nm² (in place of one Pd, with the grains slid, 10 neighbours at 2.52–2.95 Å and the next at 3.68)\n    -0.30 eV, counted as 11.7 sites/nm² (in place of one Pd, 0.1 Å from site 5, 11 neighbours at 2.67–3.04 Å and the next at 3.68)\n  Σ9(221) tilt, clean 0.80 J/m² at 0 K:\n    -0.56 eV, counted as 8.7 sites/nm² (in place of one Pd, 0.0 Å from site 1, with like sites only 2.76 Å apart, 10 neighbours at 2.57–2.80 Å and the next at 3.82)\n    -0.38 eV, counted as 8.7 sites/nm² (in place of one Pd, 0.1 Å from site 2, with like sites only 2.76 Å apart, 10 neighbours at 2.56–2.90 Å and the next at 3.57)\n    -0.24 eV, counted as 8.7 sites/nm² (in place of one Pd, 0.1 Å from site 4, with like sites only 2.76 Å apart, 11 neighbours at 2.73–2.80 Å and the next at 3.64)\n  Σ5(100) twist, clean 0.73 J/m² at 0 K:\n    -0.61 eV, counted as 21.0 sites/nm² (in place of one Pd, 0.1 Å from site 1, with like sites only 2.55 Å apart, 10 neighbours at 2.54–2.97 Å and the next at 3.64)\n    -0.12 eV, counted as 5.2 sites/nm² (in place of one Pd, 0.1 Å from site 2, 12 neighbours at 2.82–2.98 Å and the next at 3.89)\n    -0.05 eV, counted as 21.0 sites/nm² (in place of one Pd, 0.0 Å from site 3, with like sites only 2.72 Å apart, 12 neighbours at 2.69–2.90 Å and the next at 3.85)\nTo the three boundaries together, at 700 K and a quarter of a monolayer, the free energy of segregation is -0.58 eV. It would be -0.73 without the vibrations and thermal expansion, which are the learned potential's, on the structures that it relaxed.", "cells": [{"cell": "clean grain", "k_mesh": [6, 6, 6], "energy_eV": -754458.8097940629, "stress_GPa": [[-0.1881, 0.0, 0.0], [0.0, -0.1881, -0.0], [0.0, -0.0, -0.1881]], "total_site_moment_bohr_magnetons": 0.0, "start_made_by": "the ideal lattice", "start_angstrom": {"symbols": ["Pd", "Pd", "Pd", "Pd", "Pd", "Pd", "Pd", "Pd", "Pd", "Pd", "Pd", "Pd", "Pd", "Pd", "Pd", "Pd", "Pd", "Pd", "Pd", "Pd", "Pd", "Pd", "Pd", "Pd", "Pd", "Pd", "Pd", "Pd", "Pd", "Pd", "Pd", "Pd", "Pd", "Pd", "Pd", "Pd", "Pd", "Pd", "Pd", "Pd", "Pd", "Pd", "Pd", "Pd", "Pd", "Pd", "Pd", "Pd", "Pd", "Pd", "Pd", "Pd", "Pd", "Pd", "Pd", "Pd", "Pd", "Pd", "Pd", "Pd", "Pd", "Pd", "Pd", "Pd", "Pd", "Pd", "Pd", "Pd", "Pd", "Pd", "Pd", "Pd", "Pd", "Pd", "Pd", "Pd", "Pd", "Pd", "Pd", "Pd", "Pd", "Pd", "Pd", "Pd", "Pd", "Pd", "Pd", "Pd", "Pd", "Pd", "Pd", "Pd", "Pd", "Pd", "Pd", "Pd", "Pd", "Pd", "Pd", "Pd", "Pd", "Pd", "Pd", "Pd", "Pd", "Pd", "Pd", "Pd"], "cell": [[11.7243, 0.0, 0.0], [0.0, 11.7243, 0.0], [0.0, 0.0, 11.7243]], "positions": [[0.0, 0.0, 0.0], [0.0, 1.95405, 1.95405], [1.95405, 0.0, 1.95405], [1.95405, 1.95405, 0.0], [0.0, 0.0, 3.9081], [0.0, 1.95405, 5.86215], [1.95405, 0.0, 5.86215], [1.95405, 1.95405, 3.9081], [0.0, 0.0, 7.8162], [0.0, 1.95405, 9.77025], [1.95405, 0.0, 9.77025], [1.95405, 1.95405, 7.8162], [0.0, 3.9081, 0.0], [0.0, 5.86215, 1.95405], [1.95405, 3.9081, 1.95405], [1.95405, 5.86215, 0.0], [0.0, 3.9081, 3.9081], [0.0, 5.86215, 5.86215], [1.95405, 3.9081, 5.86215], [1.95405, 5.86215, 3.9081], [0.0, 3.9081, 7.8162], [0.0, 5.86215, 9.77025], [1.95405, 3.9081, 9.77025], [1.95405, 5.86215, 7.8162], [0.0, 7.8162, 0.0], [0.0, 9.77025, 1.95405], [1.95405, 7.8162, 1.95405], [1.95405, 9.77025, 0.0], [0.0, 7.8162, 3.9081], [0.0, 9.77025, 5.86215], [1.95405, 7.8162, 5.86215], [1.95405, 9.77025, 3.9081], [0.0, 7.8162, 7.8162], [0.0, 9.77025, 9.77025], [1.95405, 7.8162, 9.77025], [1.95405, 9.77025, 7.8162], [3.9081, 0.0, 0.0], [3.9081, 1.95405, 1.95405], [5.86215, 0.0, 1.95405], [5.86215, 1.95405, 0.0], [3.9081, 0.0, 3.9081], [3.9081, 1.95405, 5.86215], [5.86215, 0.0, 5.86215], [5.86215, 1.95405, 3.9081], [3.9081, 0.0, 7.8162], [3.9081, 1.95405, 9.77025], [5.86215, 0.0, 9.77025], [5.86215, 1.95405, 7.8162], [3.9081, 3.9081, 0.0], [3.9081, 5.86215, 1.95405], [5.86215, 3.9081, 1.95405], [5.86215, 5.86215, 0.0], [3.9081, 3.9081, 3.9081], [3.9081, 5.86215, 5.86215], [5.86215, 3.9081, 5.86215], [5.86215, 5.86215, 3.9081], [3.9081, 3.9081, 7.8162], [3.9081, 5.86215, 9.77025], [5.86215, 3.9081, 9.77025], [5.86215, 5.86215, 7.8162], [3.9081, 7.8162, 0.0], [3.9081, 9.77025, 1.95405], [5.86215, 7.8162, 1.95405], [5.86215, 9.77025, 0.0], [3.9081, 7.8162, 3.9081], [3.9081, 9.77025, 5.86215], [5.86215, 7.8162, 5.86215], [5.86215, 9.77025, 3.9081], [3.9081, 7.8162, 7.8162], [3.9081, 9.77025, 9.77025], [5.86215, 7.8162, 9.77025], [5.86215, 9.77025, 7.8162], [7.8162, 0.0, 0.0], [7.8162, 1.95405, 1.95405], [9.77025, 0.0, 1.95405], [9.77025, 1.95405, 0.0], [7.8162, 0.0, 3.9081], [7.8162, 1.95405, 5.86215], [9.77025, 0.0, 5.86215], [9.77025, 1.95405, 3.9081], [7.8162, 0.0, 7.8162], [7.8162, 1.95405, 9.77025], [9.77025, 0.0, 9.77025], [9.77025, 1.95405, 7.8162], [7.8162, 3.9081, 0.0], [7.8162, 5.86215, 1.95405], [9.77025, 3.9081, 1.95405], [9.77025, 5.86215, 0.0], [7.8162, 3.9081, 3.9081], [7.8162, 5.86215, 5.86215], [9.77025, 3.9081, 5.86215], [9.77025, 5.86215, 3.9081], [7.8162, 3.9081, 7.8162], [7.8162, 5.86215, 9.77025], [9.77025, 3.9081, 9.77025], [9.77025, 5.86215, 7.8162], [7.8162, 7.8162, 0.0], [7.8162, 9.77025, 1.95405], [9.77025, 7.8162, 1.95405], [9.77025, 9.77025, 0.0], [7.8162, 7.8162, 3.9081], [7.8162, 9.77025, 5.86215], [9.77025, 7.8162, 5.86215], [9.77025, 9.77025, 3.9081], [7.8162, 7.8162, 7.8162], [7.8162, 9.77025, 9.77025], [9.77025, 7.8162, 9.77025], [9.77025, 9.77025, 7.8162]]}, "relaxed_by_dft_angstrom": {"symbols": ["Pd", "Pd", "Pd", "Pd", "Pd", "Pd", "Pd", "Pd", "Pd", "Pd", "Pd", "Pd", "Pd", "Pd", "Pd", "Pd", "Pd", "Pd", "Pd", "Pd", "Pd", "Pd", "Pd", "Pd", "Pd", "Pd", "Pd", "Pd", "Pd", "Pd", "Pd", "Pd", "Pd", "Pd", "Pd", "Pd", "Pd", "Pd", "Pd", "Pd", "Pd", "Pd", "Pd", "Pd", "Pd", "Pd", "Pd", "Pd", "Pd", "Pd", "Pd", "Pd", "Pd", "Pd", "Pd", "Pd", "Pd", "Pd", "Pd", "Pd", "Pd", "Pd", "Pd", "Pd", "Pd", "Pd", "Pd", "Pd", "Pd", "Pd", "Pd", "Pd", "Pd", "Pd", "Pd", "Pd", "Pd", "Pd", "Pd", "Pd", "Pd", "Pd", "Pd", "Pd", "Pd", "Pd", "Pd", "Pd", "Pd", "Pd", "Pd", "Pd", "Pd", "Pd", "Pd", "Pd", "Pd", "Pd", "Pd", "Pd", "Pd", "Pd", "Pd", "Pd", "Pd", "Pd", "Pd", "Pd"], "cell": [[11.7243, 0.0, 0.0], [0.0, 11.7243, 0.0], [0.0, 0.0, 11.7243]], "positions": [[0.0, 0.0, 0.0], [0.0, 1.95405, 1.95405], [1.95405, 0.0, 1.95405], [1.95405, 1.95405, 0.0], [0.0, 0.0, 3.9081], [0.0, 1.95405, 5.86215], [1.95405, 0.0, 5.86215], [1.95405, 1.95405, 3.9081], [0.0, 0.0, 7.8162], [0.0, 1.95405, 9.77025], [1.95405, 0.0, 9.77025], [1.95405, 1.95405, 7.8162], [0.0, 3.9081, 0.0], [0.0, 5.86215, 1.95405], [1.95405, 3.9081, 1.95405], [1.95405, 5.86215, 0.0], [0.0, 3.9081, 3.9081], [0.0, 5.86215, 5.86215], [1.95405, 3.9081, 5.86215], [1.95405, 5.86215, 3.9081], [0.0, 3.9081, 7.8162], [0.0, 5.86215, 9.77025], [1.95405, 3.9081, 9.77025], [1.95405, 5.86215, 7.8162], [0.0, 7.8162, 0.0], [0.0, 9.77025, 1.95405], [1.95405, 7.8162, 1.95405], [1.95405, 9.77025, 0.0], [0.0, 7.8162, 3.9081], [0.0, 9.77025, 5.86215], [1.95405, 7.8162, 5.86215], [1.95405, 9.77025, 3.9081], [0.0, 7.8162, 7.8162], [0.0, 9.77025, 9.77025], [1.95405, 7.8162, 9.77025], [1.95405, 9.77025, 7.8162], [3.9081, 0.0, 0.0], [3.9081, 1.95405, 1.95405], [5.86215, 0.0, 1.95405], [5.86215, 1.95405, 0.0], [3.9081, 0.0, 3.9081], [3.9081, 1.95405, 5.86215], [5.86215, 0.0, 5.86215], [5.86215, 1.95405, 3.9081], [3.9081, 0.0, 7.8162], [3.9081, 1.95405, 9.77025], [5.86215, 0.0, 9.77025], [5.86215, 1.95405, 7.8162], [3.9081, 3.9081, 0.0], [3.9081, 5.86215, 1.95405], [5.86215, 3.9081, 1.95405], [5.86215, 5.86215, 0.0], [3.9081, 3.9081, 3.9081], [3.9081, 5.86215, 5.86215], [5.86215, 3.9081, 5.86215], [5.86215, 5.86215, 3.9081], [3.9081, 3.9081, 7.8162], [3.9081, 5.86215, 9.77025], [5.86215, 3.9081, 9.77025], [5.86215, 5.86215, 7.8162], [3.9081, 7.8162, 0.0], [3.9081, 9.77025, 1.95405], [5.86215, 7.8162, 1.95405], [5.86215, 9.77025, 0.0], [3.9081, 7.8162, 3.9081], [3.9081, 9.77025, 5.86215], [5.86215, 7.8162, 5.86215], [5.86215, 9.77025, 3.9081], [3.9081, 7.8162, 7.8162], [3.9081, 9.77025, 9.77025], [5.86215, 7.8162, 9.77025], [5.86215, 9.77025, 7.8162], [7.8162, 0.0, 0.0], [7.8162, 1.95405, 1.95405], [9.77025, 0.0, 1.95405], [9.77025, 1.95405, 0.0], [7.8162, 0.0, 3.9081], [7.8162, 1.95405, 5.86215], [9.77025, 0.0, 5.86215], [9.77025, 1.95405, 3.9081], [7.8162, 0.0, 7.8162], [7.8162, 1.95405, 9.77025], [9.77025, 0.0, 9.77025], [9.77025, 1.95405, 7.8162], [7.8162, 3.9081, 0.0], [7.8162, 5.86215, 1.95405], [9.77025, 3.9081, 1.95405], [9.77025, 5.86215, 0.0], [7.8162, 3.9081, 3.9081], [7.8162, 5.86215, 5.86215], [9.77025, 3.9081, 5.86215], [9.77025, 5.86215, 3.9081], [7.8162, 3.9081, 7.8162], [7.8162, 5.86215, 9.77025], [9.77025, 3.9081, 9.77025], [9.77025, 5.86215, 7.8162], [7.8162, 7.8162, 0.0], [7.8162, 9.77025, 1.95405], [9.77025, 7.8162, 1.95405], [9.77025, 9.77025, 0.0], [7.8162, 7.8162, 3.9081], [7.8162, 9.77025, 5.86215], [9.77025, 7.8162, 5.86215], [9.77025, 9.77025, 3.9081], [7.8162, 7.8162, 7.8162], [7.8162, 9.77025, 9.77025], [9.77025, 7.8162, 9.77025], [9.77025, 9.77025, 7.8162]]}}, {"cell": "grain with one Te", "site": "in place of one Pd, 12 neighbours at 2.78 Å and the next at 3.92", "energy_from_the_grain_eV": 0.0, "k_mesh": [6, 6, 6], "energy_eV": -754469.1878434675, "stress_GPa": [[-0.807, 0.0, 0.0], [0.0, -0.807, 0.0], [0.0, 0.0, -0.807]], "total_site_moment_bohr_magnetons": 0.0, "start_made_by": "relaxation in the learned potential PET-OMat", "start_angstrom": {"symbols": ["Te", "Pd", "Pd", "Pd", "Pd", "Pd", "Pd", "Pd", "Pd", "Pd", "Pd", "Pd", "Pd", "Pd", "Pd", "Pd", "Pd", "Pd", "Pd", "Pd", "Pd", "Pd", "Pd", "Pd", "Pd", "Pd", "Pd", "Pd", "Pd", "Pd", "Pd", "Pd", "Pd", "Pd", "Pd", "Pd", "Pd", "Pd", "Pd", "Pd", "Pd", "Pd", "Pd", "Pd", "Pd", "Pd", "Pd", "Pd", "Pd", "Pd", "Pd", "Pd", "Pd", "Pd", "Pd", "Pd", "Pd", "Pd", "Pd", "Pd", "Pd", "Pd", "Pd", "Pd", "Pd", "Pd", "Pd", "Pd", "Pd", "Pd", "Pd", "Pd", "Pd", "Pd", "Pd", "Pd", "Pd", "Pd", "Pd", "Pd", "Pd", "Pd", "Pd", "Pd", "Pd", "Pd", "Pd", "Pd", "Pd", "Pd", "Pd", "Pd", "Pd", "Pd", "Pd", "Pd", "Pd", "Pd", "Pd", "Pd", "Pd", "Pd", "Pd", "Pd", "Pd", "Pd", "Pd", "Pd"], "cell": [[11.7243, 0.0, 0.0], [0.0, 11.7243, 0.0], [0.0, 0.0, 11.7243]], "positions": [[0.001141, 0.002503, 0.005775], [0.001141, 1.971356, 1.974628], [1.969994, 0.002503, 1.974628], [1.969994, 1.971356, 0.005775], [0.001141, 0.002503, 3.92924], [0.001141, 1.961964, 5.867925], [1.960602, 0.002503, 5.867925], [1.959834, 1.961196, 3.92125], [0.001141, 0.002503, 7.80661], [0.001141, 1.971356, 9.761222], [1.969994, 0.002503, 9.761222], [1.959834, 1.961196, 7.8146], [0.001141, 3.925968, 0.005775], [0.001141, 5.864653, 1.965236], [1.959834, 3.917978, 1.964467], [1.960602, 5.864653, 0.005775], [0.001141, 3.915917, 3.919188], [0.001141, 5.864653, 5.867925], [1.957319, 3.914113, 5.867925], [1.957319, 5.864653, 3.917385], [0.001141, 3.915917, 7.816662], [0.001141, 5.864653, 9.770614], [1.959834, 3.917978, 9.771383], [1.957319, 5.864653, 7.818465], [0.001141, 7.803338, 0.005775], [0.001141, 9.757951, 1.974628], [1.959834, 7.811328, 1.964467], [1.969994, 9.757951, 0.005775], [0.001141, 7.81339, 3.919188], [0.001141, 9.767342, 5.867925], [1.957319, 7.815193, 5.867925], [1.959834, 9.768111, 3.92125], [0.001141, 7.81339, 7.816662], [0.001141, 9.757951, 9.761222], [1.959834, 7.811328, 9.771383], [1.959834, 9.768111, 7.8146], [3.924606, 0.002503, 0.005775], [3.916617, 1.961196, 1.964467], [5.863291, 0.002503, 1.965236], [5.863291, 1.961964, 0.005775], [3.914555, 0.002503, 3.919188], [3.912751, 1.958681, 5.867925], [5.863291, 0.002503, 5.867925], [5.863291, 1.958681, 3.917385], [3.914555, 0.002503, 7.816662], [3.916617, 1.961196, 9.771383], [5.863291, 0.002503, 9.770614], [5.863291, 1.958681, 7.818465], [3.914555, 3.915917, 0.005775], [3.912751, 5.864653, 1.961953], [5.863291, 3.914113, 1.961953], [5.863291, 5.864653, 0.005775], [3.91098, 3.912342, 3.915613], [3.911053, 5.864653, 5.867925], [5.863291, 3.912414, 5.867925], [5.863291, 5.864653, 3.915686], [3.91098, 3.912342, 7.820237], [3.912751, 5.864653, 9.773897], [5.863291, 3.914113, 9.773897], [5.863291, 5.864653, 7.820164], [3.914555, 7.81339, 0.005775], [3.916617, 9.768111, 1.964467], [5.863291, 7.815193, 1.961953], [5.863291, 9.767342, 0.005775], [3.91098, 7.816965, 3.915613], [3.912751, 9.770625, 5.867925], [5.863291, 7.816892, 5.867925], [5.863291, 9.770625, 3.917385], [3.91098, 7.816965, 7.820237], [3.916617, 9.768111, 9.771383], [5.863291, 7.815193, 9.773897], [5.863291, 9.770625, 7.818465], [7.801977, 0.002503, 0.005775], [7.809966, 1.961196, 1.964467], [9.756589, 0.002503, 1.974628], [9.756589, 1.971356, 0.005775], [7.812028, 0.002503, 3.919188], [7.813832, 1.958681, 5.867925], [9.76598, 0.002503, 5.867925], [9.766749, 1.961196, 3.92125], [7.812028, 0.002503, 7.816662], [7.809966, 1.961196, 9.771383], [9.756589, 0.002503, 9.761222], [9.766749, 1.961196, 7.8146], [7.812028, 3.915917, 0.005775], [7.813832, 5.864653, 1.961953], [9.766749, 3.917978, 1.964467], [9.76598, 5.864653, 0.005775], [7.815603, 3.912342, 3.915613], [7.81553, 5.864653, 5.867925], [9.769263, 3.914113, 5.867925], [9.769263, 5.864653, 3.917385], [7.815603, 3.912342, 7.820237], [7.813832, 5.864653, 9.773897], [9.766749, 3.917978, 9.771383], [9.769263, 5.864653, 7.818465], [7.812028, 7.81339, 0.005775], [7.809966, 9.768111, 1.964467], [9.766749, 7.811328, 1.964467], [9.756589, 9.757951, 0.005775], [7.815603, 7.816965, 3.915613], [7.813832, 9.770625, 5.867925], [9.769263, 7.815193, 5.867925], [9.766749, 9.768111, 3.92125], [7.815603, 7.816965, 7.820237], [7.809966, 9.768111, 9.771383], [9.766749, 7.811328, 9.771383], [9.766749, 9.768111, 7.8146]]}, "relaxed_by_dft_angstrom": {"symbols": ["Te", "Pd", "Pd", "Pd", "Pd", "Pd", "Pd", "Pd", "Pd", "Pd", "Pd", "Pd", "Pd", "Pd", "Pd", "Pd", "Pd", "Pd", "Pd", "Pd", "Pd", "Pd", "Pd", "Pd", "Pd", "Pd", "Pd", "Pd", "Pd", "Pd", "Pd", "Pd", "Pd", "Pd", "Pd", "Pd", "Pd", "Pd", "Pd", "Pd", "Pd", "Pd", "Pd", "Pd", "Pd", "Pd", "Pd", "Pd", "Pd", "Pd", "Pd", "Pd", "Pd", "Pd", "Pd", "Pd", "Pd", "Pd", "Pd", "Pd", "Pd", "Pd", "Pd", "Pd", "Pd", "Pd", "Pd", "Pd", "Pd", "Pd", "Pd", "Pd", "Pd", "Pd", "Pd", "Pd", "Pd", "Pd", "Pd", "Pd", "Pd", "Pd", "Pd", "Pd", "Pd", "Pd", "Pd", "Pd", "Pd", "Pd", "Pd", "Pd", "Pd", "Pd", "Pd", "Pd", "Pd", "Pd", "Pd", "Pd", "Pd", "Pd", "Pd", "Pd", "Pd", "Pd", "Pd", "Pd"], "cell": [[11.7243, 0.0, 0.0], [0.0, 11.7243, 0.0], [0.0, 0.0, 11.7243]], "positions": [[0.001141, 0.002503, 0.005775], [0.001141, 1.971356, 1.974628], [1.969994, 0.002503, 1.974628], [1.969994, 1.971356, 0.005775], [0.001141, 0.002503, 3.92924], [0.001141, 1.961964, 5.867925], [1.960602, 0.002503, 5.867925], [1.959834, 1.961196, 3.92125], [0.001141, 0.002503, 7.80661], [0.001141, 1.971356, 9.761222], [1.969994, 0.002503, 9.761222], [1.959834, 1.961196, 7.8146], [0.001141, 3.925968, 0.005775], [0.001141, 5.864653, 1.965236], [1.959834, 3.917978, 1.964467], [1.960602, 5.864653, 0.005775], [0.001141, 3.915917, 3.919188], [0.001141, 5.864653, 5.867925], [1.957319, 3.914113, 5.867925], [1.957319, 5.864653, 3.917385], [0.001141, 3.915917, 7.816662], [0.001141, 5.864653, 9.770614], [1.959834, 3.917978, 9.771383], [1.957319, 5.864653, 7.818465], [0.001141, 7.803338, 0.005775], [0.001141, 9.757951, 1.974628], [1.959834, 7.811328, 1.964467], [1.969994, 9.757951, 0.005775], [0.001141, 7.81339, 3.919188], [0.001141, 9.767342, 5.867925], [1.957319, 7.815193, 5.867925], [1.959834, 9.768111, 3.92125], [0.001141, 7.81339, 7.816662], [0.001141, 9.757951, 9.761222], [1.959834, 7.811328, 9.771383], [1.959834, 9.768111, 7.8146], [3.924606, 0.002503, 0.005775], [3.916616, 1.961196, 1.964467], [5.863291, 0.002503, 1.965236], [5.863291, 1.961964, 0.005775], [3.914555, 0.002503, 3.919188], [3.912751, 1.958681, 5.867925], [5.863291, 0.002503, 5.867925], [5.863291, 1.958681, 3.917385], [3.914555, 0.002503, 7.816662], [3.916616, 1.961196, 9.771383], [5.863291, 0.002503, 9.770614], [5.863291, 1.958681, 7.818465], [3.914555, 3.915917, 0.005775], [3.912751, 5.864653, 1.961953], [5.863291, 3.914113, 1.961953], [5.863291, 5.864653, 0.005775], [3.91098, 3.912342, 3.915613], [3.911052, 5.864653, 5.867925], [5.863291, 3.912414, 5.867925], [5.863291, 5.864653, 3.915686], [3.91098, 3.912342, 7.820237], [3.912751, 5.864653, 9.773897], [5.863291, 3.914113, 9.773897], [5.863291, 5.864653, 7.820164], [3.914555, 7.81339, 0.005775], [3.916616, 9.768111, 1.964467], [5.863291, 7.815193, 1.961953], [5.863291, 9.767342, 0.005775], [3.91098, 7.816965, 3.915613], [3.912751, 9.770625, 5.867925], [5.863291, 7.816892, 5.867925], [5.863291, 9.770625, 3.917385], [3.91098, 7.816965, 7.820237], [3.916616, 9.768111, 9.771383], [5.863291, 7.815193, 9.773897], [5.863291, 9.770625, 7.818465], [7.801976, 0.002503, 0.005775], [7.809966, 1.961196, 1.964467], [9.756589, 0.002503, 1.974628], [9.756589, 1.971356, 0.005775], [7.812028, 0.002503, 3.919188], [7.813831, 1.958681, 5.867925], [9.76598, 0.002503, 5.867925], [9.766749, 1.961196, 3.92125], [7.812028, 0.002503, 7.816662], [7.809966, 1.961196, 9.771383], [9.756589, 0.002503, 9.761222], [9.766749, 1.961196, 7.8146], [7.812028, 3.915917, 0.005775], [7.813831, 5.864653, 1.961953], [9.766749, 3.917978, 1.964467], [9.76598, 5.864653, 0.005775], [7.815603, 3.912342, 3.915613], [7.81553, 5.864653, 5.867925], [9.769263, 3.914113, 5.867925], [9.769263, 5.864653, 3.917385], [7.815603, 3.912342, 7.820237], [7.813831, 5.864653, 9.773897], [9.766749, 3.917978, 9.771383], [9.769263, 5.864653, 7.818465], [7.812028, 7.81339, 0.005775], [7.809966, 9.768111, 1.964467], [9.766749, 7.811328, 1.964467], [9.756589, 9.757951, 0.005775], [7.815603, 7.816965, 3.915613], [7.813831, 9.770625, 5.867925], [9.769263, 7.815193, 5.867925], [9.766749, 9.768111, 3.92125], [7.815603, 7.816965, 7.820237], [7.809966, 9.768111, 9.771383], [9.766749, 7.811328, 9.771383], [9.766749, 9.768111, 7.8146]]}}, {"cell": "clean Σ5(210) tilt boundary", "k_mesh": [4, 4, 2], "energy_eV": -614736.0621304845, "stress_GPa": [[2.4553, -0.009, 0.0613], [-0.009, 2.2455, 0.0176], [0.0613, 0.0176, -0.5007]], "total_site_moment_bohr_magnetons": 0.0, "start_made_by": "relaxation in the learned potential PET-OMat", "start_angstrom": {"symbols": ["Pd", "Pd", "Pd", "Pd", "Pd", "Pd", "Pd", "Pd", "Pd", "Pd", "Pd", "Pd", "Pd", "Pd", "Pd", "Pd", "Pd", "Pd", "Pd", "Pd", "Pd", "Pd", "Pd", "Pd", "Pd", "Pd", "Pd", "Pd", "Pd", "Pd", "Pd", "Pd", "Pd", "Pd", "Pd", "Pd", "Pd", "Pd", "Pd", "Pd", "Pd", "Pd", "Pd", "Pd", "Pd", "Pd", "Pd", "Pd", "Pd", "Pd", "Pd", "Pd", "Pd", "Pd", "Pd", "Pd", "Pd", "Pd", "Pd", "Pd", "Pd", "Pd", "Pd", "Pd", "Pd", "Pd", "Pd", "Pd", "Pd", "Pd", "Pd", "Pd", "Pd", "Pd", "Pd", "Pd", "Pd", "Pd", "Pd", "Pd", "Pd", "Pd", "Pd", "Pd", "Pd", "Pd", "Pd", "Pd"], "cell": [[7.8162, 0.0, 0.0], [0.0, 8.738777, 0.0], [-1.921483, 1.092347, 19.982565]], "positions": [[0.003328, 1.117722, 15.437052], [1.962753, 2.862383, 16.657819], [0.008077, 4.580934, 17.268816], [0.009167, 1.916829, 18.228467], [1.964155, 3.718393, 19.146506], [5.872721, 1.090583, 19.993841], [1.932519, 1.739813, 0.858611], [3.887507, 3.541377, 1.77665], [3.888597, 0.877273, 2.736301], [1.933921, 2.595823, 3.347298], [1.939297, 8.709873, 4.568064], [1.952086, 2.765202, 14.203869], [3.906492, 4.481781, 13.620165], [-0.002989, 1.815455, 12.638717], [1.949822, 3.610019, 11.7161], [1.949211, 0.979267, 10.899016], [-0.005713, 2.729103, 10.002558], [1.947464, 4.47894, 9.1061], [1.946852, 1.848188, 8.289016], [3.899663, 3.642751, 7.3664], [-0.009818, 0.976425, 6.384951], [1.944588, 2.693004, 5.801248], [1.957378, 5.48711, 15.437052], [3.916803, 7.231772, 16.657819], [1.962127, 8.950322, 17.268816], [1.963217, 6.286218, 18.228467], [3.918205, 8.087782, 19.146506], [0.010571, 5.459971, 19.993841], [3.886569, 6.109202, 0.858611], [5.841557, 7.910766, 1.77665], [5.842647, 5.246661, 2.736301], [3.887971, 6.965212, 3.347298], [3.893347, 4.340485, 4.568064], [3.906136, 7.134591, 14.203869], [5.860542, 8.85117, 13.620165], [1.951061, 6.184844, 12.638717], [3.903872, 7.979407, 11.7161], [3.903261, 5.348656, 10.899016], [1.948337, 7.098492, 10.002558], [3.901514, 8.848328, 9.1061], [3.900902, 6.217576, 8.289016], [5.853713, 8.01214, 7.3664], [1.944232, 5.345814, 6.384951], [3.898638, 7.062393, 5.801248], [3.911428, 1.117722, 15.437052], [5.870853, 2.862383, 16.657819], [3.916177, 4.580934, 17.268816], [3.917267, 1.916829, 18.228467], [5.872255, 3.718393, 19.146506], [1.964621, 1.090583, 19.993841], [5.840619, 1.739813, 0.858611], [-0.020593, 3.541377, 1.77665], [-0.019503, 0.877273, 2.736301], [5.842021, 2.595823, 3.347298], [5.847397, 8.709873, 4.568064], [5.860186, 2.765202, 14.203869], [-0.001608, 4.481781, 13.620165], [3.905111, 1.815455, 12.638717], [5.857922, 3.610019, 11.7161], [5.857311, 0.979267, 10.899016], [3.902387, 2.729103, 10.002558], [5.855564, 4.47894, 9.1061], [5.854952, 1.848188, 8.289016], [-0.008437, 3.642751, 7.3664], [3.898282, 0.976425, 6.384951], [5.852688, 2.693004, 5.801248], [5.865478, 5.48711, 15.437052], [0.008703, 7.231772, 16.657819], [5.870227, 8.950322, 17.268816], [5.871317, 6.286218, 18.228467], [0.010105, 8.087782, 19.146506], [3.918671, 5.459971, 19.993841], [-0.021531, 6.109202, 0.858611], [1.933457, 7.910766, 1.77665], [1.934547, 5.246661, 2.736301], [-0.020129, 6.965212, 3.347298], [-0.014753, 4.340485, 4.568064], [-0.001964, 7.134591, 14.203869], [1.952442, 8.85117, 13.620165], [5.859161, 6.184844, 12.638717], [-0.004228, 7.979407, 11.7161], [-0.004839, 5.348656, 10.899016], [5.856437, 7.098492, 10.002558], [-0.006586, 8.848328, 9.1061], [-0.007198, 6.217576, 8.289016], [1.945613, 8.01214, 7.3664], [5.852332, 5.345814, 6.384951], [-0.009462, 7.062393, 5.801248]]}, "relaxed_by_dft_angstrom": {"symbols": ["Pd", "Pd", "Pd", "Pd", "Pd", "Pd", "Pd", "Pd", "Pd", "Pd", "Pd", "Pd", "Pd", "Pd", "Pd", "Pd", "Pd", "Pd", "Pd", "Pd", "Pd", "Pd", "Pd", "Pd", "Pd", "Pd", "Pd", "Pd", "Pd", "Pd", "Pd", "Pd", "Pd", "Pd", "Pd", "Pd", "Pd", "Pd", "Pd", "Pd", "Pd", "Pd", "Pd", "Pd", "Pd", "Pd", "Pd", "Pd", "Pd", "Pd", "Pd", "Pd", "Pd", "Pd", "Pd", "Pd", "Pd", "Pd", "Pd", "Pd", "Pd", "Pd", "Pd", "Pd", "Pd", "Pd", "Pd", "Pd", "Pd", "Pd", "Pd", "Pd", "Pd", "Pd", "Pd", "Pd", "Pd", "Pd", "Pd", "Pd", "Pd", "Pd", "Pd", "Pd", "Pd", "Pd", "Pd", "Pd"], "cell": [[7.8162, 0.0, 0.0], [0.0, 8.738777, 0.0], [-1.921483, 1.092347, 19.982565]], "positions": [[0.003328, 1.117722, 15.437052], [1.962753, 2.862383, 16.657819], [0.008077, 4.580934, 17.268816], [0.009167, 1.916829, 18.228467], [1.964155, 3.718393, 19.146506], [5.872721, 1.090583, 19.993841], [1.932519, 1.739813, 0.858611], [3.887507, 3.541377, 1.77665], [3.888597, 0.877273, 2.736301], [1.933921, 2.595823, 3.347298], [1.939297, 8.709873, 4.568064], [1.952086, 2.765202, 14.203869], [3.906492, 4.481781, 13.620165], [-0.002989, 1.815455, 12.638717], [1.949822, 3.610019, 11.7161], [1.949211, 0.979267, 10.899016], [-0.005713, 2.729103, 10.002558], [1.947464, 4.47894, 9.1061], [1.946852, 1.848188, 8.289016], [3.899663, 3.642751, 7.3664], [-0.009818, 0.976425, 6.384951], [1.944588, 2.693004, 5.801248], [1.957378, 5.48711, 15.437052], [3.916803, 7.231772, 16.657819], [1.962127, 8.950322, 17.268816], [1.963217, 6.286218, 18.228467], [3.918205, 8.087782, 19.146506], [0.010571, 5.459971, 19.993841], [3.886569, 6.109202, 0.858611], [5.841557, 7.910766, 1.77665], [5.842647, 5.246661, 2.736301], [3.887971, 6.965212, 3.347298], [3.893347, 4.340485, 4.568064], [3.906136, 7.134591, 14.203869], [5.860542, 8.85117, 13.620165], [1.951061, 6.184844, 12.638717], [3.903872, 7.979407, 11.7161], [3.903261, 5.348656, 10.899016], [1.948337, 7.098492, 10.002558], [3.901514, 8.848328, 9.1061], [3.900902, 6.217576, 8.289016], [5.853713, 8.01214, 7.3664], [1.944232, 5.345814, 6.384951], [3.898638, 7.062393, 5.801248], [3.911428, 1.117722, 15.437052], [5.870853, 2.862383, 16.657819], [3.916177, 4.580934, 17.268816], [3.917267, 1.916829, 18.228467], [5.872255, 3.718393, 19.146506], [1.964621, 1.090583, 19.993841], [5.840619, 1.739813, 0.858611], [-0.020593, 3.541377, 1.77665], [-0.019503, 0.877273, 2.736301], [5.842021, 2.595823, 3.347298], [5.847397, 8.709873, 4.568064], [5.860186, 2.765202, 14.203869], [-0.001608, 4.481781, 13.620165], [3.905111, 1.815455, 12.638717], [5.857922, 3.610019, 11.7161], [5.857311, 0.979267, 10.899016], [3.902387, 2.729103, 10.002558], [5.855564, 4.47894, 9.1061], [5.854952, 1.848188, 8.289016], [-0.008437, 3.642751, 7.3664], [3.898282, 0.976425, 6.384951], [5.852688, 2.693004, 5.801248], [5.865478, 5.48711, 15.437052], [0.008703, 7.231772, 16.657819], [5.870227, 8.950322, 17.268816], [5.871317, 6.286218, 18.228467], [0.010105, 8.087782, 19.146506], [3.918671, 5.459971, 19.993841], [-0.021531, 6.109202, 0.858611], [1.933457, 7.910766, 1.77665], [1.934547, 5.246661, 2.736301], [-0.020129, 6.965212, 3.347298], [-0.014753, 4.340485, 4.568064], [-0.001964, 7.134591, 14.203869], [1.952442, 8.85117, 13.620165], [5.859161, 6.184844, 12.638717], [-0.004228, 7.979407, 11.7161], [-0.004839, 5.348656, 10.899016], [5.856437, 7.098492, 10.002558], [-0.006586, 8.848328, 9.1061], [-0.007198, 6.217576, 8.289016], [1.945613, 8.01214, 7.3664], [5.852332, 5.345814, 6.384951], [-0.009462, 7.062393, 5.801248]]}}, {"cell": "Σ5(210) tilt boundary with one Te", "site": "in place of one Pd, 0.2 Å from site 1, 9 neighbours at 2.47–2.80 Å and the next at 3.39", "energy_from_the_grain_eV": -0.922, "k_mesh": [4, 4, 2], "energy_eV": -614747.3695611182, "stress_GPa": [[1.7479, 0.0005, 0.0536], [0.0005, 1.5477, -0.0972], [0.0536, -0.0972, -0.8657]], "total_site_moment_bohr_magnetons": 0.0, "start_made_by": "relaxation in the learned potential PET-OMat", "start_angstrom": {"symbols": ["Pd", "Pd", "Pd", "Pd", "Pd", "Pd", "Pd", "Pd", "Pd", "Pd", "Pd", "Pd", "Pd", "Pd", "Pd", "Pd", "Pd", "Pd", "Pd", "Pd", "Pd", "Pd", "Pd", "Pd", "Pd", "Pd", "Pd", "Pd", "Pd", "Pd", "Pd", "Pd", "Pd", "Pd", "Pd", "Pd", "Pd", "Pd", "Pd", "Pd", "Pd", "Pd", "Pd", "Te", "Pd", "Pd", "Pd", "Pd", "Pd", "Pd", "Pd", "Pd", "Pd", "Pd", "Pd", "Pd", "Pd", "Pd", "Pd", "Pd", "Pd", "Pd", "Pd", "Pd", "Pd", "Pd", "Pd", "Pd", "Pd", "Pd", "Pd", "Pd", "Pd", "Pd", "Pd", "Pd", "Pd", "Pd", "Pd", "Pd", "Pd", "Pd", "Pd", "Pd", "Pd", "Pd", "Pd", "Pd"], "cell": [[7.8162, 0.0, 0.0], [0.0, 8.738777, 0.0], [-1.921483, 1.092347, 19.982565]], "positions": [[0.002448, 1.113216, 15.437181], [1.962902, 2.78646, 16.658716], [0.008744, 4.502306, 17.26541], [0.011866, 1.830373, 18.224079], [1.966081, 3.634897, 19.141808], [5.874211, 1.00167, 19.979275], [1.93955, 1.647598, 0.848173], [3.889424, 3.439911, 1.765028], [3.889202, 0.783997, 2.722629], [1.921276, 2.497135, 3.345855], [1.890884, 8.712516, 4.5599], [1.948736, 2.833198, 14.206538], [3.905019, 4.550506, 13.633081], [-0.004366, 1.893797, 12.646848], [1.948225, 3.694379, 11.723091], [1.952852, 1.066408, 10.924167], [-0.006113, 2.820666, 10.011472], [1.946088, 4.567444, 9.100238], [1.937313, 1.9332, 8.309139], [3.899023, 3.688789, 7.364404], [-0.010603, 1.036921, 6.413533], [1.893901, 2.76164, 5.804778], [1.954763, 5.483309, 15.448626], [3.917947, 7.155863, 16.677695], [1.962967, 8.871646, 17.256834], [1.96415, 6.20548, 18.23883], [3.912556, 8.005685, 19.161354], [0.015821, 5.377901, 19.994185], [3.888051, 6.026896, 0.894674], [5.82671, 7.812773, 1.788217], [5.855108, 5.14582, 2.725821], [3.888039, 6.83236, 3.444315], [3.892947, 4.161457, 4.514459], [3.90434, 7.198359, 14.225882], [5.858402, 8.919279, 13.628115], [1.949902, 6.256204, 12.66115], [3.903193, 8.054283, 11.745154], [3.902878, 5.429609, 10.916193], [1.948025, 7.179833, 10.035104], [3.900843, 8.947886, 9.143461], [3.90009, 6.287653, 8.308499], [5.873624, 8.093275, 7.402401], [2.018525, 5.431939, 6.294487], [3.897264, 7.265712, 5.874215], [3.911843, 1.114584, 15.438219], [5.871933, 2.785261, 16.661164], [3.917213, 4.502541, 17.262386], [3.916206, 1.831007, 18.223535], [5.873386, 3.633512, 19.144468], [1.966328, 1.004179, 19.988201], [5.836816, 1.647001, 0.848337], [-0.020178, 3.444105, 1.762049], [-0.01817, 0.787766, 2.676828], [5.857437, 2.495193, 3.346541], [5.895071, 8.709955, 4.561049], [5.85972, 2.833782, 14.208148], [-0.002734, 4.551947, 13.62206], [3.904058, 1.896324, 12.649938], [5.858051, 3.69393, 11.72349], [5.852229, 1.066718, 10.924047], [3.901764, 2.823865, 10.012745], [5.855969, 4.567395, 9.099873], [5.86308, 1.933104, 8.309297], [-0.008947, 3.760961, 7.367424], [3.897315, 1.088666, 6.361765], [5.900187, 2.762229, 5.805078], [5.867397, 5.482038, 15.449317], [0.008578, 7.156055, 16.677937], [5.870951, 8.870888, 17.262126], [5.871999, 6.206846, 18.242572], [0.018881, 8.005383, 19.161696], [3.916531, 5.378203, 19.993627], [-0.020236, 6.027652, 0.866689], [1.949994, 7.812973, 1.787549], [1.923787, 5.145964, 2.723338], [-0.018741, 6.891353, 3.353846], [-0.014261, 4.340526, 4.558809], [-0.004356, 7.198939, 14.22521], [1.951782, 8.918976, 13.628347], [5.857726, 6.255819, 12.66142], [-0.004983, 8.05702, 11.745541], [-0.005841, 5.432626, 10.908273], [5.855756, 7.180058, 10.035205], [-0.007299, 8.935409, 9.152871], [-0.007554, 6.299424, 8.30247], [1.923905, 8.093634, 7.402324], [5.776771, 5.432661, 6.29221], [-0.009907, 7.096059, 5.806445]]}, "relaxed_by_dft_angstrom": {"symbols": ["Pd", "Pd", "Pd", "Pd", "Pd", "Pd", "Pd", "Pd", "Pd", "Pd", "Pd", "Pd", "Pd", "Pd", "Pd", "Pd", "Pd", "Pd", "Pd", "Pd", "Pd", "Pd", "Pd", "Pd", "Pd", "Pd", "Pd", "Pd", "Pd", "Pd", "Pd", "Pd", "Pd", "Pd", "Pd", "Pd", "Pd", "Pd", "Pd", "Pd", "Pd", "Pd", "Pd", "Te", "Pd", "Pd", "Pd", "Pd", "Pd", "Pd", "Pd", "Pd", "Pd", "Pd", "Pd", "Pd", "Pd", "Pd", "Pd", "Pd", "Pd", "Pd", "Pd", "Pd", "Pd", "Pd", "Pd", "Pd", "Pd", "Pd", "Pd", "Pd", "Pd", "Pd", "Pd", "Pd", "Pd", "Pd", "Pd", "Pd", "Pd", "Pd", "Pd", "Pd", "Pd", "Pd", "Pd", "Pd"], "cell": [[7.8162, 0.0, 0.0], [0.0, 8.738777, 0.0], [-1.921483, 1.092347, 19.982565]], "positions": [[0.001931, 1.114778, 15.438816], [1.962912, 2.779255, 16.660369], [0.009637, 4.496324, 17.256478], [0.01333, 1.824777, 18.224009], [1.9652, 3.634189, 19.140456], [5.873569, 0.999327, 19.976053], [1.93926, 1.649529, 0.845629], [3.888671, 3.441286, 1.770768], [3.889802, 0.78621, 2.712858], [1.917272, 2.49388, 3.347003], [1.893888, 8.717223, 4.55678], [1.950197, 2.842294, 14.204115], [3.905576, 4.555031, 13.640518], [-0.004836, 1.891986, 12.650432], [1.948775, 3.693157, 11.721233], [1.952845, 1.063526, 10.931307], [-0.006745, 2.821474, 10.013236], [1.94454, 4.573232, 9.101156], [1.937099, 1.933961, 8.315745], [3.899568, 3.678784, 7.371251], [-0.009722, 1.04208, 6.417197], [1.893445, 2.768167, 5.810059], [1.953941, 5.484089, 15.445126], [3.918221, 7.148951, 16.677421], [1.96229, 8.863295, 17.248812], [1.963761, 6.201194, 18.237126], [3.910214, 8.001273, 19.159997], [0.015359, 5.375285, 19.99167], [3.887764, 6.024123, 0.894205], [5.826181, 7.812992, 1.784977], [5.856793, 5.144553, 2.72546], [3.888203, 6.826264, 3.441549], [3.894197, 4.16104, 4.512612], [3.904343, 7.204273, 14.220579], [5.858337, 8.923036, 13.643229], [1.951293, 6.257985, 12.657644], [3.902501, 8.054872, 11.741272], [3.902528, 5.428618, 10.91593], [1.947967, 7.183569, 10.030768], [3.900873, 8.951524, 9.144318], [3.900475, 6.289532, 8.308163], [5.879423, 8.093969, 7.402392], [2.021013, 5.432723, 6.302856], [3.899601, 7.267417, 5.870354], [3.911487, 1.115412, 15.440186], [5.871438, 2.779294, 16.66371], [3.915321, 4.496488, 17.253797], [3.91402, 1.825078, 18.223885], [5.872869, 3.629326, 19.142158], [1.965244, 1.001504, 19.987753], [5.835845, 1.649158, 0.845231], [-0.019812, 3.445009, 1.75935], [-0.018547, 0.785151, 2.670226], [5.860666, 2.493265, 3.346286], [5.894325, 8.716442, 4.558027], [5.858373, 2.840974, 14.206406], [-0.003316, 4.555592, 13.629816], [3.90421, 1.895286, 12.653088], [5.856532, 3.692999, 11.72185], [5.851825, 1.062931, 10.930869], [3.901887, 2.823221, 10.01329], [5.85733, 4.573515, 9.100927], [5.864031, 1.934063, 8.315096], [-0.009084, 3.766572, 7.371725], [3.898268, 1.09178, 6.371867], [5.903496, 2.76741, 5.808784], [5.867503, 5.481219, 15.448145], [0.007918, 7.1498, 16.67646], [5.870515, 8.863545, 17.256475], [5.871826, 6.19809, 18.239843], [0.01939, 8.000674, 19.160013], [3.915374, 5.375239, 19.991465], [-0.021226, 6.027968, 0.863067], [1.951004, 7.813143, 1.784418], [1.922596, 5.144057, 2.723861], [-0.018643, 6.891906, 3.346271], [-0.013121, 4.353472, 4.560935], [-0.003528, 7.204419, 14.218006], [1.952376, 8.924109, 13.643652], [5.856384, 6.257853, 12.658482], [-0.005299, 8.054022, 11.742511], [-0.005954, 5.429194, 10.912185], [5.855152, 7.183024, 10.031128], [-0.006937, 8.941419, 9.156805], [-0.007242, 6.307672, 8.307264], [1.920135, 8.094686, 7.400788], [5.775733, 5.431878, 6.301754], [-0.009588, 7.09388, 5.799698]]}}, {"cell": "Σ5(210) tilt boundary with one Te", "site": "in place of one Pd, with the grains slid, 10 neighbours at 2.52–2.95 Å and the next at 3.68", "energy_from_the_grain_eV": -0.464, "k_mesh": [4, 4, 2], "energy_eV": -614746.9141939828, "stress_GPa": [[1.1536, 0.0185, 0.0683], [0.0185, 1.2013, -0.624], [0.0683, -0.624, -0.3753]], "total_site_moment_bohr_magnetons": 0.0, "start_made_by": "relaxation in the learned potential PET-OMat", "start_angstrom": {"symbols": ["Pd", "Pd", "Pd", "Pd", "Pd", "Pd", "Pd", "Pd", "Pd", "Pd", "Pd", "Pd", "Pd", "Pd", "Pd", "Pd", "Pd", "Pd", "Pd", "Pd", "Pd", "Pd", "Pd", "Pd", "Pd", "Pd", "Pd", "Pd", "Pd", "Pd", "Pd", "Pd", "Pd", "Pd", "Pd", "Pd", "Pd", "Pd", "Pd", "Pd", "Pd", "Pd", "Pd", "Pd", "Pd", "Pd", "Pd", "Pd", "Pd", "Pd", "Pd", "Pd", "Pd", "Pd", "Pd", "Pd", "Pd", "Pd", "Pd", "Pd", "Pd", "Pd", "Pd", "Pd", "Pd", "Pd", "Pd", "Pd", "Pd", "Pd", "Pd", "Pd", "Pd", "Pd", "Pd", "Pd", "Pd", "Pd", "Pd", "Pd", "Pd", "Pd", "Pd", "Pd", "Te", "Pd", "Pd", "Pd"], "cell": [[7.8162, 0.0, 0.0], [0.0, 8.738777, 0.0], [-1.921483, 1.092347, 19.982565]], "positions": [[0.004172, 1.147641, 15.439563], [1.959739, 2.585591, 16.675621], [0.008337, 4.298912, 17.241404], [0.011826, 1.608156, 18.251667], [1.966529, 3.393757, 19.153095], [5.875392, 0.762564, 20.022836], [1.93708, 1.380777, 0.892184], [3.890296, 3.132002, 1.742256], [3.890817, 0.504262, 2.777012], [1.930612, 2.207564, 3.425338], [1.887545, 8.484282, 4.585408], [1.960673, 3.023086, 14.248585], [3.906148, 4.754738, 13.640926], [-0.00388, 2.131035, 12.657131], [1.965231, 3.900343, 11.749286], [1.944463, 1.301844, 10.918861], [-0.007042, 3.068736, 9.984064], [1.960488, 4.800799, 9.068155], [1.947719, 2.198753, 8.306182], [3.895922, 4.100434, 7.225898], [-0.015469, 1.184438, 6.282477], [1.904815, 2.923939, 5.852819], [1.964959, 5.511302, 15.474971], [3.915889, 6.964415, 16.723862], [1.963237, 8.671749, 17.260121], [1.963867, 5.992565, 18.278127], [3.920602, 7.786403, 19.214493], [0.01198, 5.127574, 19.989247], [3.889149, 5.779178, 0.928781], [5.847398, 7.545931, 1.861577], [5.848259, 4.871903, 2.657521], [3.891743, 6.602444, 3.503897], [3.892514, 3.921129, 4.372537], [3.905142, 7.403662, 14.292109], [5.864735, 9.129665, 13.626423], [1.961621, 6.468804, 12.721963], [3.903078, 8.275002, 11.781568], [3.902752, 5.647408, 10.947434], [1.955281, 7.42184, 10.078447], [3.900141, 9.198899, 9.150828], [3.899802, 6.547693, 8.37688], [5.819853, 8.365365, 7.412404], [1.99833, 5.60235, 5.384688], [3.892739, 7.319489, 5.9558], [3.910882, 1.153017, 15.437953], [5.872556, 2.583823, 16.676454], [3.917577, 4.29635, 17.244205], [3.91652, 1.607953, 18.250229], [5.873801, 3.393009, 19.15313], [1.967036, 0.761803, 20.032847], [5.840942, 1.380275, 0.892734], [-0.018732, 3.137325, 1.740403], [-0.016927, 0.510174, 2.745027], [5.851698, 2.206469, 3.427287], [5.898288, 8.482722, 4.585875], [5.849861, 3.023405, 14.249727], [-0.002113, 4.743895, 13.672148], [3.904742, 2.110586, 12.651222], [5.841747, 3.90037, 11.749401], [5.860165, 1.301927, 10.91834], [3.902139, 3.074883, 9.981479], [5.838885, 4.800099, 9.066801], [5.852072, 2.197855, 8.304455], [-0.009624, 4.165689, 7.231166], [3.897747, 1.276706, 6.30309], [5.884809, 2.930021, 5.853348], [5.858735, 5.512582, 15.475498], [0.009046, 6.963964, 16.719492], [5.871441, 8.671545, 17.258412], [5.872875, 5.993444, 18.277607], [0.012598, 7.785597, 19.212358], [3.921766, 5.128423, 19.989519], [-0.018376, 5.783336, 0.932322], [1.933544, 7.546205, 1.860736], [1.93444, 4.872164, 2.657026], [-0.015752, 6.620001, 3.545465], [-0.014802, 3.990255, 4.370056], [-0.003511, 7.386393, 14.286479], [1.946968, 9.12944, 13.626261], [5.847158, 6.468662, 12.721979], [-0.005234, 8.285787, 11.793675], [-0.005633, 5.621024, 11.027816], [5.846772, 7.42151, 10.078502], [-0.008866, 9.194645, 9.119343], [-0.008047, 6.510617, 8.548394], [1.972661, 8.369117, 7.412727], [5.788385, 5.605655, 5.38391], [-0.012627, 7.145862, 6.100394]]}, "relaxed_by_dft_angstrom": {"symbols": ["Pd", "Pd", "Pd", "Pd", "Pd", "Pd", "Pd", "Pd", "Pd", "Pd", "Pd", "Pd", "Pd", "Pd", "Pd", "Pd", "Pd", "Pd", "Pd", "Pd", "Pd", "Pd", "Pd", "Pd", "Pd", "Pd", "Pd", "Pd", "Pd", "Pd", "Pd", "Pd", "Pd", "Pd", "Pd", "Pd", "Pd", "Pd", "Pd", "Pd", "Pd", "Pd", "Pd", "Pd", "Pd", "Pd", "Pd", "Pd", "Pd", "Pd", "Pd", "Pd", "Pd", "Pd", "Pd", "Pd", "Pd", "Pd", "Pd", "Pd", "Pd", "Pd", "Pd", "Pd", "Pd", "Pd", "Pd", "Pd", "Pd", "Pd", "Pd", "Pd", "Pd", "Pd", "Pd", "Pd", "Pd", "Pd", "Pd", "Pd", "Pd", "Pd", "Pd", "Pd", "Te", "Pd", "Pd", "Pd"], "cell": [[7.8162, 0.0, 0.0], [0.0, 8.738777, 0.0], [-1.921483, 1.092347, 19.982565]], "positions": [[0.004221, 1.161528, 15.438848], [1.959992, 2.575389, 16.680428], [0.007648, 4.293983, 17.216749], [0.010206, 1.603192, 18.2602], [1.965441, 3.383884, 19.151559], [5.874369, 0.75683, 20.029602], [1.935204, 1.377705, 0.899036], [3.889684, 3.129928, 1.736959], [3.890701, 0.510842, 2.789917], [1.925804, 2.205402, 3.432241], [1.884269, 8.478207, 4.583636], [1.956297, 3.035985, 14.249655], [3.905805, 4.755248, 13.651633], [-0.004272, 2.132422, 12.657075], [1.96473, 3.900105, 11.749672], [1.944365, 1.298487, 10.925656], [-0.006493, 3.061695, 9.980377], [1.969416, 4.804407, 9.073054], [1.952905, 2.201156, 8.315301], [3.897917, 4.111021, 7.226405], [-0.011098, 1.176204, 6.251715], [1.909088, 2.936095, 5.864233], [1.96746, 5.529478, 15.467437], [3.916389, 6.963017, 16.726327], [1.961404, 8.66536, 17.262429], [1.963542, 5.979628, 18.275554], [3.920032, 7.777882, 19.22068], [0.009357, 5.113604, 19.97941], [3.887986, 5.773029, 0.919849], [5.847374, 7.550431, 1.865829], [5.848362, 4.869264, 2.647075], [3.890744, 6.597039, 3.491226], [3.893651, 3.908232, 4.358465], [3.904451, 7.416387, 14.287401], [5.864164, 9.138394, 13.638252], [1.960972, 6.47155, 12.722961], [3.903805, 8.274695, 11.780463], [3.902859, 5.646351, 10.954512], [1.959274, 7.423248, 10.079049], [3.900337, 9.202809, 9.152823], [3.900585, 6.554534, 8.367807], [5.822904, 8.372289, 7.407086], [2.005865, 5.598971, 5.363789], [3.895394, 7.323834, 5.946509], [3.910632, 1.163448, 15.439201], [5.872179, 2.574617, 16.679712], [3.917272, 4.291881, 17.221321], [3.916686, 1.601685, 18.258464], [5.873216, 3.383444, 19.151155], [1.966019, 0.756265, 20.040039], [5.84152, 1.377087, 0.89861], [-0.018474, 3.138126, 1.737962], [-0.016871, 0.511292, 2.756515], [5.856508, 2.205638, 3.432005], [5.902496, 8.479055, 4.583429], [5.853081, 3.036649, 14.249831], [-0.001868, 4.752798, 13.683782], [3.904281, 2.110529, 12.656062], [5.841273, 3.900198, 11.749412], [5.860259, 1.298292, 10.92582], [3.901414, 3.076885, 9.985912], [5.832051, 4.804969, 9.073043], [5.848563, 2.201763, 8.315711], [-0.010187, 4.206743, 7.225406], [3.895448, 1.270173, 6.302839], [5.882898, 2.934764, 5.864257], [5.855799, 5.530189, 15.46694], [0.008373, 6.959334, 16.721654], [5.872097, 8.666005, 17.258767], [5.872105, 5.982233, 18.275392], [0.01144, 7.776962, 19.217257], [3.922733, 5.114252, 19.980331], [-0.018744, 5.781745, 0.929623], [1.932651, 7.5504, 1.864553], [1.933031, 4.869098, 2.647467], [-0.016538, 6.616559, 3.546731], [-0.014326, 3.982693, 4.368031], [-0.003259, 7.404831, 14.284326], [1.947657, 9.137836, 13.636492], [5.847597, 6.471945, 12.722891], [-0.00545, 8.286051, 11.791839], [-0.005392, 5.613478, 11.033289], [5.844787, 7.423255, 10.077046], [-0.007708, 9.203269, 9.118625], [-0.005631, 6.5193, 8.565397], [1.971152, 8.369637, 7.407618], [5.782535, 5.598024, 5.363077], [-0.014317, 7.119867, 6.113021]]}}, {"cell": "Σ5(210) tilt boundary with one Te", "site": "in place of one Pd, 0.1 Å from site 5, 11 neighbours at 2.67–3.04 Å and the next at 3.68", "energy_from_the_grain_eV": -0.296, "k_mesh": [4, 4, 2], "energy_eV": -614746.7363889143, "stress_GPa": [[1.753, -0.0036, 0.0534], [-0.0036, 1.537, -0.0046], [0.0534, -0.0046, -1.1653]], "total_site_moment_bohr_magnetons": 0.0, "start_made_by": "relaxation in the learned potential PET-OMat", "start_angstrom": {"symbols": ["Pd", "Pd", "Pd", "Pd", "Pd", "Pd", "Pd", "Pd", "Pd", "Pd", "Pd", "Pd", "Pd", "Pd", "Pd", "Pd", "Pd", "Pd", "Pd", "Pd", "Pd", "Pd", "Pd", "Pd", "Pd", "Pd", "Pd", "Pd", "Pd", "Pd", "Pd", "Pd", "Pd", "Pd", "Pd", "Pd", "Pd", "Pd", "Pd", "Pd", "Pd", "Pd", "Pd", "Pd", "Pd", "Pd", "Pd", "Pd", "Pd", "Pd", "Pd", "Pd", "Pd", "Pd", "Pd", "Pd", "Pd", "Pd", "Pd", "Pd", "Pd", "Pd", "Pd", "Pd", "Pd", "Pd", "Pd", "Pd", "Te", "Pd", "Pd", "Pd", "Pd", "Pd", "Pd", "Pd", "Pd", "Pd", "Pd", "Pd", "Pd", "Pd", "Pd", "Pd", "Pd", "Pd", "Pd", "Pd"], "cell": [[7.8162, 0.0, 0.0], [0.0, 8.738777, 0.0], [-1.921483, 1.092347, 19.982565]], "positions": [[0.007344, 1.112847, 15.407401], [1.961179, 2.873999, 16.648805], [0.038743, 4.608615, 17.290933], [0.016841, 1.919323, 18.231731], [1.964243, 3.71107, 19.16148], [5.873029, 1.052406, 20.005452], [1.94153, 1.705449, 0.876573], [3.887781, 3.506426, 1.804595], [3.889166, 0.84604, 2.755272], [1.93185, 2.561698, 3.36263], [1.938137, 8.702731, 4.581976], [1.950556, 2.783546, 14.192216], [3.912181, 4.490636, 13.621162], [0.002163, 1.829288, 12.621117], [1.950383, 3.620622, 11.708503], [1.949705, 0.99245, 10.886804], [-0.004219, 2.745577, 9.994189], [1.948306, 4.495092, 9.104865], [1.947367, 1.865572, 8.28765], [3.899206, 3.66391, 7.368736], [-0.010127, 0.997999, 6.384329], [1.944045, 2.713639, 5.809451], [1.95586, 5.524817, 15.450114], [3.977385, 7.261235, 16.670964], [1.961099, 8.943664, 17.274824], [1.96246, 6.301264, 18.239135], [3.898744, 8.057295, 19.189229], [0.014965, 5.428957, 20.035228], [3.88772, 6.072795, 0.898523], [5.840349, 7.878739, 1.804694], [5.844088, 5.217838, 2.767206], [3.887777, 6.937898, 3.375665], [3.893456, 4.331788, 4.58153], [3.890367, 7.13791, 14.195197], [5.860378, 8.846749, 13.574747], [1.951136, 6.185834, 12.633504], [3.903587, 7.98874, 11.703976], [3.903094, 5.35923, 10.900168], [1.949182, 7.11074, 10.002664], [3.902017, 8.864619, 9.102182], [3.901337, 6.23242, 8.297609], [5.854373, 8.031622, 7.374571], [1.944459, 5.367184, 6.385119], [3.898545, 7.083307, 5.821095], [3.903431, 1.113851, 15.406216], [5.86991, 2.975783, 16.642501], [3.883497, 4.608357, 17.28986], [3.90764, 1.920271, 18.231942], [5.872554, 3.685024, 19.182093], [1.965532, 1.06748, 20.016428], [5.832758, 1.705305, 0.87704], [-0.020271, 3.506782, 1.802478], [-0.019415, 0.846701, 2.743329], [5.844546, 2.562433, 3.363065], [5.848927, 8.702902, 4.58167], [5.860192, 2.761323, 14.176258], [-0.007708, 4.491086, 13.620007], [3.899608, 1.829602, 12.621741], [5.85841, 3.623273, 11.702606], [5.857749, 0.995348, 10.885044], [3.902296, 2.745265, 9.994371], [5.856127, 4.495354, 9.104683], [5.855594, 1.866207, 8.287511], [-0.007611, 3.664034, 7.368726], [3.89864, 0.99811, 6.383278], [5.852084, 2.714672, 5.809998], [5.864975, 5.52125, 15.437263], [-0.056562, 7.262393, 16.673427], [5.866431, 9.078656, 17.172059], [5.869497, 6.227168, 18.284277], [0.031406, 8.057368, 19.190248], [3.915234, 5.428329, 20.035648], [-0.020857, 6.077358, 0.893482], [1.935372, 7.879195, 1.804409], [1.933902, 5.217202, 2.766693], [-0.019164, 6.940751, 3.372076], [-0.014392, 4.331908, 4.581419], [0.013364, 7.13813, 14.196486], [1.951953, 8.862683, 13.591606], [5.85937, 6.192075, 12.638237], [-0.002786, 7.988428, 11.704397], [-0.003442, 5.359268, 10.899614], [5.857266, 7.110414, 10.003808], [-0.005968, 8.86446, 9.102782], [-0.006455, 6.232486, 8.296989], [1.945286, 8.031545, 7.373972], [5.852097, 5.3669, 6.387129], [-0.010507, 7.082121, 5.818773]]}, "relaxed_by_dft_angstrom": {"symbols": ["Pd", "Pd", "Pd", "Pd", "Pd", "Pd", "Pd", "Pd", "Pd", "Pd", "Pd", "Pd", "Pd", "Pd", "Pd", "Pd", "Pd", "Pd", "Pd", "Pd", "Pd", "Pd", "Pd", "Pd", "Pd", "Pd", "Pd", "Pd", "Pd", "Pd", "Pd", "Pd", "Pd", "Pd", "Pd", "Pd", "Pd", "Pd", "Pd", "Pd", "Pd", "Pd", "Pd", "Pd", "Pd", "Pd", "Pd", "Pd", "Pd", "Pd", "Pd", "Pd", "Pd", "Pd", "Pd", "Pd", "Pd", "Pd", "Pd", "Pd", "Pd", "Pd", "Pd", "Pd", "Pd", "Pd", "Pd", "Pd", "Te", "Pd", "Pd", "Pd", "Pd", "Pd", "Pd", "Pd", "Pd", "Pd", "Pd", "Pd", "Pd", "Pd", "Pd", "Pd", "Pd", "Pd", "Pd", "Pd"], "cell": [[7.8162, 0.0, 0.0], [0.0, 8.738777, 0.0], [-1.921483, 1.092347, 19.982565]], "positions": [[0.004357, 1.112212, 15.406405], [1.962068, 2.87939, 16.642774], [0.040537, 4.605242, 17.292515], [0.025863, 1.923217, 18.228506], [1.963893, 3.713862, 19.156898], [5.872601, 1.052677, 20.00563], [1.940061, 1.704691, 0.872311], [3.887852, 3.50398, 1.804742], [3.889154, 0.842603, 2.764368], [1.928818, 2.554099, 3.358347], [1.938744, 8.702858, 4.582099], [1.951649, 2.774664, 14.185638], [3.906829, 4.489384, 13.63547], [0.003925, 1.823132, 12.617077], [1.949316, 3.614975, 11.703068], [1.949236, 0.98442, 10.884477], [-0.004306, 2.746067, 9.993163], [1.947706, 4.505758, 9.100782], [1.947573, 1.877211, 8.287923], [3.900378, 3.672808, 7.369281], [-0.009139, 1.004411, 6.373842], [1.94447, 2.719408, 5.810894], [1.95645, 5.53541, 15.457591], [3.991082, 7.260835, 16.671872], [1.961467, 8.937992, 17.278691], [1.963018, 6.302605, 18.237844], [3.891657, 8.056543, 19.190787], [0.016395, 5.429486, 20.035718], [3.886807, 6.074157, 0.898219], [5.839674, 7.878641, 1.808799], [5.842472, 5.212374, 2.775118], [3.887977, 6.929258, 3.375535], [3.894184, 4.323683, 4.57987], [3.898764, 7.144251, 14.195346], [5.859836, 8.850925, 13.553751], [1.950464, 6.18026, 12.636027], [3.899041, 7.97989, 11.69812], [3.903421, 5.34972, 10.90457], [1.948329, 7.108629, 10.002759], [3.900448, 8.874676, 9.09654], [3.901756, 6.241498, 8.301308], [5.854489, 8.041522, 7.376964], [1.945324, 5.372511, 6.372017], [3.900131, 7.090892, 5.825501], [3.907035, 1.11276, 15.406017], [5.870692, 2.967336, 16.639686], [3.882974, 4.605286, 17.291487], [3.899966, 1.92307, 18.228289], [5.871993, 3.69066, 19.177346], [1.96449, 1.071957, 20.02304], [5.83284, 1.704307, 0.872435], [-0.020686, 3.509108, 1.800632], [-0.019421, 0.839313, 2.743575], [5.847252, 2.554085, 3.358706], [5.849815, 8.703488, 4.58279], [5.859154, 2.760779, 14.168284], [-0.003181, 4.488686, 13.635043], [3.897246, 1.823032, 12.616887], [5.85769, 3.614514, 11.698741], [5.856969, 0.98735, 10.880968], [3.90108, 2.746348, 9.992942], [5.855796, 4.506214, 9.101802], [5.855309, 1.877839, 8.288707], [-0.007996, 3.673435, 7.37013], [3.899059, 1.004973, 6.37042], [5.854464, 2.719536, 5.811207], [5.864616, 5.502386, 15.43935], [-0.066855, 7.260641, 16.67238], [5.868869, 9.077261, 17.226665], [5.870723, 6.224933, 18.28923], [0.036695, 8.056447, 19.191222], [3.91253, 5.429296, 20.035786], [-0.021384, 6.079981, 0.893076], [1.93579, 7.879275, 1.80862], [1.935749, 5.21217, 2.774581], [-0.019642, 6.9312, 3.37174], [-0.013837, 4.328281, 4.579388], [0.00365, 7.143415, 14.195138], [1.951416, 8.856457, 13.598102], [5.858753, 6.183564, 12.639423], [-0.000317, 7.979883, 11.698329], [-0.005361, 5.349903, 10.903745], [5.856491, 7.111319, 10.00441], [-0.005045, 8.874552, 9.097625], [-0.007232, 6.241907, 8.300022], [1.945886, 8.040538, 7.375195], [5.852736, 5.372203, 6.373911], [-0.009249, 7.09032, 5.823227]]}}, {"cell": "clean Σ9(221) tilt boundary", "k_mesh": [4, 4, 2], "energy_eV": -670623.1949823946, "stress_GPa": [[1.4037, -0.0, 0.0], [-0.0, 0.1951, 0.0384], [0.0, 0.0384, -0.5038]], "total_site_moment_bohr_magnetons": 0.0, "start_made_by": "relaxation in the learned potential PET-OMat", "start_angstrom": {"symbols": ["Pd", "Pd", "Pd", "Pd", "Pd", "Pd", "Pd", "Pd", "Pd", "Pd", "Pd", "Pd", "Pd", "Pd", "Pd", "Pd", "Pd", "Pd", "Pd", "Pd", "Pd", "Pd", "Pd", "Pd", "Pd", "Pd", "Pd", "Pd", "Pd", "Pd", "Pd", "Pd", "Pd", "Pd", "Pd", "Pd", "Pd", "Pd", "Pd", "Pd", "Pd", "Pd", "Pd", "Pd", "Pd", "Pd", "Pd", "Pd", "Pd", "Pd", "Pd", "Pd", "Pd", "Pd", "Pd", "Pd", "Pd", "Pd", "Pd", "Pd", "Pd", "Pd", "Pd", "Pd", "Pd", "Pd", "Pd", "Pd", "Pd", "Pd", "Pd", "Pd", "Pd", "Pd", "Pd", "Pd", "Pd", "Pd", "Pd", "Pd", "Pd", "Pd", "Pd", "Pd", "Pd", "Pd", "Pd", "Pd", "Pd", "Pd", "Pd", "Pd", "Pd", "Pd", "Pd", "Pd"], "cell": [[8.290332, -0.0, -0.0], [0.0, 8.290332, -0.0], [-0.0, -0.829033, 21.45435]], "positions": [[0.69527, 4.89909, 16.166344], [2.076992, 0.810396, 17.327598], [0.69527, 3.049759, 17.936848], [2.076992, 5.432188, 18.452861], [0.69527, -0.615009, 19.150473], [2.076992, 1.679706, 19.903802], [0.69527, 4.024888, 20.475578], [2.076992, 6.334565, 21.094363], [0.69527, 1.134048, 0.386601], [2.076992, 3.443725, 1.005386], [0.69527, 5.788907, 1.577162], [2.076992, 8.083622, 2.330491], [0.69527, 2.036425, 3.028103], [2.076992, 4.418855, 3.544117], [0.69527, 6.658217, 4.153366], [2.076992, 2.569524, 5.31462], [2.076992, 7.167087, 15.620691], [0.69527, 1.235042, 15.027738], [2.076992, 3.478372, 14.340976], [0.69527, 5.801239, 13.632337], [2.076992, -0.168265, 13.031997], [0.69527, 2.124905, 12.386437], [2.076992, 4.421318, 11.703993], [0.69527, 6.730437, 11.05559], [2.076992, 0.738176, 10.425375], [0.69527, 3.047296, 9.776971], [2.076992, 5.343708, 9.094527], [0.69527, 7.636878, 8.448967], [2.076992, 1.667375, 7.848627], [0.69527, 3.990242, 7.139988], [2.076992, 6.233572, 6.453226], [0.69527, 0.301526, 5.860273], [3.458714, 4.89909, 16.166344], [4.840436, 0.810396, 17.327598], [3.458714, 3.049759, 17.936848], [4.840436, 5.432188, 18.452861], [3.458714, -0.615009, 19.150473], [4.840436, 1.679706, 19.903802], [3.458714, 4.024888, 20.475578], [4.840436, 6.334565, 21.094363], [3.458714, 1.134048, 0.386601], [4.840436, 3.443725, 1.005386], [3.458714, 5.788907, 1.577162], [4.840436, 8.083622, 2.330491], [3.458714, 2.036425, 3.028103], [4.840436, 4.418855, 3.544117], [3.458714, 6.658217, 4.153366], [4.840436, 2.569524, 5.31462], [4.840436, 7.167087, 15.620691], [3.458714, 1.235042, 15.027738], [4.840436, 3.478372, 14.340976], [3.458714, 5.801239, 13.632337], [4.840436, -0.168265, 13.031997], [3.458714, 2.124905, 12.386437], [4.840436, 4.421318, 11.703993], [3.458714, 6.730437, 11.05559], [4.840436, 0.738176, 10.425375], [3.458714, 3.047296, 9.776971], [4.840436, 5.343708, 9.094527], [3.458714, 7.636878, 8.448967], [4.840436, 1.667375, 7.848627], [3.458714, 3.990242, 7.139988], [4.840436, 6.233572, 6.453226], [3.458714, 0.301526, 5.860273], [6.222158, 4.89909, 16.166344], [7.60388, 0.810396, 17.327598], [6.222158, 3.049759, 17.936848], [7.60388, 5.432188, 18.452861], [6.222158, -0.615009, 19.150473], [7.60388, 1.679706, 19.903802], [6.222158, 4.024888, 20.475578], [7.60388, 6.334565, 21.094363], [6.222158, 1.134048, 0.386601], [7.60388, 3.443725, 1.005386], [6.222158, 5.788907, 1.577162], [7.60388, 8.083622, 2.330491], [6.222158, 2.036425, 3.028103], [7.60388, 4.418855, 3.544117], [6.222158, 6.658217, 4.153366], [7.60388, 2.569524, 5.31462], [7.60388, 7.167087, 15.620691], [6.222158, 1.235042, 15.027738], [7.60388, 3.478372, 14.340976], [6.222158, 5.801239, 13.632337], [7.60388, -0.168265, 13.031997], [6.222158, 2.124905, 12.386437], [7.60388, 4.421318, 11.703993], [6.222158, 6.730437, 11.05559], [7.60388, 0.738176, 10.425375], [6.222158, 3.047296, 9.776971], [7.60388, 5.343708, 9.094527], [6.222158, 7.636878, 8.448967], [7.60388, 1.667375, 7.848627], [6.222158, 3.990242, 7.139988], [7.60388, 6.233572, 6.453226], [6.222158, 0.301526, 5.860273]]}, "relaxed_by_dft_angstrom": {"symbols": ["Pd", "Pd", "Pd", "Pd", "Pd", "Pd", "Pd", "Pd", "Pd", "Pd", "Pd", "Pd", "Pd", "Pd", "Pd", "Pd", "Pd", "Pd", "Pd", "Pd", "Pd", "Pd", "Pd", "Pd", "Pd", "Pd", "Pd", "Pd", "Pd", "Pd", "Pd", "Pd", "Pd", "Pd", "Pd", "Pd", "Pd", "Pd", "Pd", "Pd", "Pd", "Pd", "Pd", "Pd", "Pd", "Pd", "Pd", "Pd", "Pd", "Pd", "Pd", "Pd", "Pd", "Pd", "Pd", "Pd", "Pd", "Pd", "Pd", "Pd", "Pd", "Pd", "Pd", "Pd", "Pd", "Pd", "Pd", "Pd", "Pd", "Pd", "Pd", "Pd", "Pd", "Pd", "Pd", "Pd", "Pd", "Pd", "Pd", "Pd", "Pd", "Pd", "Pd", "Pd", "Pd", "Pd", "Pd", "Pd", "Pd", "Pd", "Pd", "Pd", "Pd", "Pd", "Pd", "Pd"], "cell": [[8.290332, 0.0, 0.0], [0.0, 8.290332, 0.0], [0.0, -0.829033, 21.45435]], "positions": [[0.69527, 4.89909, 16.166344], [2.076992, 0.810396, 17.327598], [0.69527, 3.049759, 17.936848], [2.076992, 5.432188, 18.452861], [0.69527, -0.615009, 19.150473], [2.076992, 1.679706, 19.903802], [0.69527, 4.024888, 20.475578], [2.076992, 6.334565, 21.094363], [0.69527, 1.134048, 0.386601], [2.076992, 3.443725, 1.005386], [0.69527, 5.788907, 1.577162], [2.076992, 8.083622, 2.330491], [0.69527, 2.036425, 3.028103], [2.076992, 4.418855, 3.544117], [0.69527, 6.658217, 4.153366], [2.076992, 2.569524, 5.31462], [2.076992, 7.167087, 15.620691], [0.69527, 1.235042, 15.027738], [2.076992, 3.478372, 14.340976], [0.69527, 5.801239, 13.632337], [2.076992, -0.168265, 13.031997], [0.69527, 2.124905, 12.386437], [2.076992, 4.421318, 11.703993], [0.69527, 6.730437, 11.05559], [2.076992, 0.738176, 10.425375], [0.69527, 3.047296, 9.776971], [2.076992, 5.343708, 9.094527], [0.69527, 7.636878, 8.448967], [2.076992, 1.667375, 7.848627], [0.69527, 3.990242, 7.139988], [2.076992, 6.233572, 6.453226], [0.69527, 0.301526, 5.860273], [3.458714, 4.89909, 16.166344], [4.840436, 0.810396, 17.327598], [3.458714, 3.049759, 17.936848], [4.840436, 5.432188, 18.452861], [3.458714, -0.615009, 19.150473], [4.840436, 1.679706, 19.903802], [3.458714, 4.024888, 20.475578], [4.840436, 6.334565, 21.094363], [3.458714, 1.134048, 0.386601], [4.840436, 3.443725, 1.005386], [3.458714, 5.788907, 1.577162], [4.840436, 8.083622, 2.330491], [3.458714, 2.036425, 3.028103], [4.840436, 4.418855, 3.544117], [3.458714, 6.658217, 4.153366], [4.840436, 2.569524, 5.31462], [4.840436, 7.167087, 15.620691], [3.458714, 1.235042, 15.027738], [4.840436, 3.478372, 14.340976], [3.458714, 5.801239, 13.632337], [4.840436, -0.168265, 13.031997], [3.458714, 2.124905, 12.386437], [4.840436, 4.421318, 11.703993], [3.458714, 6.730437, 11.05559], [4.840436, 0.738176, 10.425375], [3.458714, 3.047296, 9.776971], [4.840436, 5.343708, 9.094527], [3.458714, 7.636878, 8.448967], [4.840436, 1.667375, 7.848627], [3.458714, 3.990242, 7.139988], [4.840436, 6.233572, 6.453226], [3.458714, 0.301526, 5.860273], [6.222158, 4.89909, 16.166344], [7.60388, 0.810396, 17.327598], [6.222158, 3.049759, 17.936848], [7.60388, 5.432188, 18.452861], [6.222158, -0.615009, 19.150473], [7.60388, 1.679706, 19.903802], [6.222158, 4.024888, 20.475578], [7.60388, 6.334565, 21.094363], [6.222158, 1.134048, 0.386601], [7.60388, 3.443725, 1.005386], [6.222158, 5.788907, 1.577162], [7.60388, 8.083622, 2.330491], [6.222158, 2.036425, 3.028103], [7.60388, 4.418855, 3.544117], [6.222158, 6.658217, 4.153366], [7.60388, 2.569524, 5.31462], [7.60388, 7.167087, 15.620691], [6.222158, 1.235042, 15.027738], [7.60388, 3.478372, 14.340976], [6.222158, 5.801239, 13.632337], [7.60388, -0.168265, 13.031997], [6.222158, 2.124905, 12.386437], [7.60388, 4.421318, 11.703993], [6.222158, 6.730437, 11.05559], [7.60388, 0.738176, 10.425375], [6.222158, 3.047296, 9.776971], [7.60388, 5.343708, 9.094527], [6.222158, 7.636878, 8.448967], [7.60388, 1.667375, 7.848627], [6.222158, 3.990242, 7.139988], [7.60388, 6.233572, 6.453226], [6.222158, 0.301526, 5.860273]]}}, {"cell": "Σ9(221) tilt boundary with one Te", "site": "in place of one Pd, 0.0 Å from site 1, with like sites only 2.76 Å apart, 10 neighbours at 2.57–2.80 Å and the next at 3.82", "energy_from_the_grain_eV": -0.56, "k_mesh": [4, 4, 2], "energy_eV": -670634.1368156803, "stress_GPa": [[0.6194, -0.0, -0.0], [-0.0, -0.2961, 0.0455], [-0.0, 0.0455, -1.0591]], "total_site_moment_bohr_magnetons": 0.0, "start_made_by": "relaxation in the learned potential PET-OMat", "start_angstrom": {"symbols": ["Te", "Pd", "Pd", "Pd", "Pd", "Pd", "Pd", "Pd", "Pd", "Pd", "Pd", "Pd", "Pd", "Pd", "Pd", "Pd", "Pd", "Pd", "Pd", "Pd", "Pd", "Pd", "Pd", "Pd", "Pd", "Pd", "Pd", "Pd", "Pd", "Pd", "Pd", "Pd", "Pd", "Pd", "Pd", "Pd", "Pd", "Pd", "Pd", "Pd", "Pd", "Pd", "Pd", "Pd", "Pd", "Pd", "Pd", "Pd", "Pd", "Pd", "Pd", "Pd", "Pd", "Pd", "Pd", "Pd", "Pd", "Pd", "Pd", "Pd", "Pd", "Pd", "Pd", "Pd", "Pd", "Pd", "Pd", "Pd", "Pd", "Pd", "Pd", "Pd", "Pd", "Pd", "Pd", "Pd", "Pd", "Pd", "Pd", "Pd", "Pd", "Pd", "Pd", "Pd", "Pd", "Pd", "Pd", "Pd", "Pd", "Pd", "Pd", "Pd", "Pd", "Pd", "Pd", "Pd"], "cell": [[8.290332, 0.0, 0.0], [0.0, 8.290332, 0.0], [0.0, -0.829033, 21.45435]], "positions": [[0.696214, 4.94399, 16.158392], [2.081406, 0.825417, 17.344047], [0.696214, 3.076168, 17.915735], [2.092903, 5.463135, 18.448993], [0.696214, -0.585447, 19.177401], [2.072993, 1.698247, 19.925421], [0.696214, 4.04062, 20.483173], [2.076636, 6.345024, 21.106638], [0.696214, 1.143466, 0.405095], [2.078295, 3.454989, 1.01762], [0.696214, 5.798544, 1.588391], [2.077074, 8.090669, 2.346799], [0.696214, 2.043503, 3.037125], [2.078376, 4.423989, 3.552149], [0.696214, 6.658059, 4.160653], [2.077225, 2.574815, 5.319935], [2.094086, 7.157364, 15.644768], [0.696214, 1.1956, 15.027198], [2.078775, 3.460694, 14.353708], [0.696214, 5.80079, 13.613478], [2.082063, -0.170936, 13.029631], [0.696214, 2.116349, 12.384299], [2.080359, 4.4145, 11.6993], [0.696214, 6.730221, 11.048845], [2.076996, 0.736335, 10.41766], [0.696214, 3.047163, 9.776053], [2.077223, 5.345095, 9.09249], [0.696214, 7.639692, 8.440233], [2.077412, 1.668921, 7.846353], [0.696214, 3.993945, 7.141411], [2.077922, 6.236232, 6.455191], [0.696214, 0.306236, 5.855258], [3.493128, 4.86916, 16.161524], [4.84138, 0.813749, 17.337592], [3.472823, 3.049904, 17.974819], [4.84138, 5.45528, 18.468532], [3.460798, -0.590315, 19.175229], [4.84138, 1.689164, 19.93714], [3.461199, 4.041063, 20.492296], [4.84138, 6.349303, 21.111275], [3.458823, 1.141454, 0.409388], [4.84138, 3.451321, 1.028873], [3.459822, 5.798757, 1.588706], [4.84138, 8.09022, 2.348152], [3.45897, 2.041608, 3.041338], [4.84138, 4.42591, 3.557651], [3.458975, 6.660574, 4.161095], [4.84138, 2.572933, 5.320542], [4.84138, 7.169269, 15.622653], [3.46348, 1.22799, 15.03038], [4.84138, 3.470142, 14.304907], [3.466552, 5.801743, 13.622683], [4.84138, -0.163722, 13.026367], [3.458478, 2.118678, 12.3736], [4.84138, 4.418883, 11.688787], [3.458987, 6.730892, 11.049612], [4.84138, 0.732118, 10.411809], [3.459811, 3.045305, 9.769866], [4.84138, 5.344903, 9.09109], [3.458755, 7.636777, 8.444035], [4.84138, 1.667459, 7.844942], [3.459349, 3.993939, 7.139669], [4.84138, 6.235998, 6.454769], [3.459088, 0.305809, 5.858675], [6.189632, 4.86916, 16.161524], [7.601354, 0.825417, 17.344047], [6.209937, 3.049904, 17.974819], [7.589857, 5.463135, 18.448993], [6.221962, -0.590315, 19.175229], [7.609767, 1.698247, 19.925421], [6.221561, 4.041063, 20.492296], [7.606124, 6.345024, 21.106638], [6.223937, 1.141454, 0.409388], [7.604465, 3.454989, 1.01762], [6.222939, 5.798757, 1.588706], [7.605686, 8.090669, 2.346799], [6.22379, 2.041608, 3.041338], [7.604384, 4.423989, 3.552149], [6.223785, 6.660574, 4.161095], [7.605535, 2.574815, 5.319935], [7.588674, 7.157364, 15.644768], [6.21928, 1.22799, 15.03038], [7.603985, 3.460694, 14.353708], [6.216208, 5.801743, 13.622683], [7.600697, -0.170936, 13.029631], [6.224282, 2.118678, 12.3736], [7.602401, 4.4145, 11.6993], [6.223773, 6.730892, 11.049612], [7.605764, 0.736335, 10.41766], [6.222949, 3.045305, 9.769866], [7.605537, 5.345095, 9.09249], [6.224006, 7.636777, 8.444035], [7.605348, 1.668921, 7.846353], [6.223412, 3.993939, 7.139669], [7.604838, 6.236232, 6.455191], [6.223672, 0.305809, 5.858675]]}, "relaxed_by_dft_angstrom": {"symbols": ["Te", "Pd", "Pd", "Pd", "Pd", "Pd", "Pd", "Pd", "Pd", "Pd", "Pd", "Pd", "Pd", "Pd", "Pd", "Pd", "Pd", "Pd", "Pd", "Pd", "Pd", "Pd", "Pd", "Pd", "Pd", "Pd", "Pd", "Pd", "Pd", "Pd", "Pd", "Pd", "Pd", "Pd", "Pd", "Pd", "Pd", "Pd", "Pd", "Pd", "Pd", "Pd", "Pd", "Pd", "Pd", "Pd", "Pd", "Pd", "Pd", "Pd", "Pd", "Pd", "Pd", "Pd", "Pd", "Pd", "Pd", "Pd", "Pd", "Pd", "Pd", "Pd", "Pd", "Pd", "Pd", "Pd", "Pd", "Pd", "Pd", "Pd", "Pd", "Pd", "Pd", "Pd", "Pd", "Pd", "Pd", "Pd", "Pd", "Pd", "Pd", "Pd", "Pd", "Pd", "Pd", "Pd", "Pd", "Pd", "Pd", "Pd", "Pd", "Pd", "Pd", "Pd", "Pd", "Pd"], "cell": [[8.290332, 0.0, 0.0], [0.0, 8.290332, 0.0], [0.0, -0.829033, 21.45435]], "positions": [[0.696214, 4.948811, 16.159949], [2.081708, 0.802283, 17.349716], [0.696214, 3.064682, 17.902164], [2.090395, 5.445315, 18.449443], [0.696214, -0.598532, 19.183148], [2.070996, 1.695144, 19.924836], [0.696214, 4.035795, 20.480163], [2.077663, 6.34108, 21.111435], [0.696214, 1.14484, 0.401285], [2.07771, 3.457006, 1.019564], [0.696214, 5.800778, 1.585026], [2.078267, 8.100198, 2.338913], [0.696214, 2.052664, 3.043076], [2.077207, 4.434765, 3.556499], [0.696214, 6.679255, 4.152237], [2.078307, 2.579203, 5.323388], [2.098504, 7.156004, 15.626481], [0.696214, 1.186199, 15.029973], [2.077197, 3.46417, 14.365977], [0.696214, 5.795627, 13.605805], [2.080312, -0.169166, 13.021775], [0.696214, 2.12423, 12.392735], [2.080324, 4.41343, 11.701071], [0.696214, 6.726391, 11.03838], [2.07794, 0.740062, 10.429453], [0.696214, 3.047073, 9.775617], [2.077411, 5.342167, 9.087523], [0.696214, 7.637855, 8.442349], [2.07688, 1.666474, 7.85387], [0.696214, 3.992097, 7.144227], [2.076884, 6.236139, 6.444458], [0.696214, 0.312293, 5.863269], [3.499228, 4.884419, 16.163664], [4.84138, 0.792641, 17.34487], [3.472377, 3.035811, 17.961438], [4.84138, 5.441076, 18.472372], [3.459371, -0.603034, 19.181176], [4.84138, 1.685514, 19.935259], [3.459705, 4.034298, 20.485753], [4.84138, 6.346525, 21.116038], [3.460477, 1.145635, 0.406953], [4.84138, 3.456713, 1.031591], [3.460305, 5.799426, 1.58577], [4.84138, 8.098911, 2.346887], [3.458636, 2.053155, 3.045194], [4.84138, 4.436717, 3.563423], [3.457865, 6.679, 4.153617], [4.84138, 2.574989, 5.323662], [4.84138, 7.176886, 15.60328], [3.460344, 1.228235, 15.038039], [4.84138, 3.476619, 14.312023], [3.468258, 5.80266, 13.614772], [4.84138, -0.162723, 13.017437], [3.457371, 2.127645, 12.388255], [4.84138, 4.419744, 11.691998], [3.459155, 6.725648, 11.039638], [4.84138, 0.737098, 10.423095], [3.459809, 3.043642, 9.770813], [4.84138, 5.339712, 9.084394], [3.458902, 7.633586, 8.446583], [4.84138, 1.665606, 7.85266], [3.459528, 3.993219, 7.141875], [4.84138, 6.236477, 6.444146], [3.459572, 0.309844, 5.868313], [6.183532, 4.884419, 16.163664], [7.601052, 0.802283, 17.349716], [6.210383, 3.035811, 17.961438], [7.592365, 5.445315, 18.449443], [6.223389, -0.603034, 19.181176], [7.611764, 1.695144, 19.924836], [6.223055, 4.034298, 20.485753], [7.605098, 6.34108, 21.111435], [6.222283, 1.145635, 0.406953], [7.60505, 3.457006, 1.019564], [6.222455, 5.799426, 1.58577], [7.604493, 8.100198, 2.338913], [6.224124, 2.053155, 3.045194], [7.605553, 4.434765, 3.556499], [6.224895, 6.679, 4.153617], [7.604453, 2.579203, 5.323388], [7.584256, 7.156004, 15.626481], [6.222416, 1.228235, 15.038039], [7.605563, 3.46417, 14.365977], [6.214502, 5.80266, 13.614772], [7.602448, -0.169166, 13.021775], [6.225389, 2.127645, 12.388255], [7.602436, 4.41343, 11.701071], [6.223605, 6.725648, 11.039638], [7.60482, 0.740062, 10.429453], [6.222951, 3.043642, 9.770813], [7.605349, 5.342167, 9.087523], [6.223859, 7.633586, 8.446583], [7.60588, 1.666474, 7.85387], [6.223233, 3.993219, 7.141875], [7.605876, 6.236139, 6.444458], [6.223188, 0.309844, 5.868313]]}}, {"cell": "Σ9(221) tilt boundary with one Te", "site": "in place of one Pd, 0.1 Å from site 2, with like sites only 2.76 Å apart, 10 neighbours at 2.56–2.90 Å and the next at 3.57", "energy_from_the_grain_eV": -0.379, "k_mesh": [4, 4, 2], "energy_eV": -670633.9520317314, "stress_GPa": [[0.7087, -0.0, -0.0], [-0.0, -0.3263, -0.2291], [-0.0, -0.2291, -1.1954]], "total_site_moment_bohr_magnetons": 0.0, "start_made_by": "relaxation in the learned potential PET-OMat", "start_angstrom": {"symbols": ["Pd", "Pd", "Pd", "Pd", "Pd", "Pd", "Pd", "Pd", "Pd", "Pd", "Pd", "Pd", "Pd", "Pd", "Pd", "Pd", "Pd", "Pd", "Pd", "Pd", "Pd", "Pd", "Pd", "Pd", "Pd", "Pd", "Pd", "Pd", "Pd", "Pd", "Pd", "Pd", "Pd", "Pd", "Pd", "Pd", "Pd", "Pd", "Pd", "Pd", "Pd", "Pd", "Pd", "Pd", "Pd", "Pd", "Pd", "Pd", "Pd", "Pd", "Pd", "Pd", "Pd", "Pd", "Pd", "Pd", "Pd", "Pd", "Pd", "Pd", "Pd", "Pd", "Pd", "Pd", "Pd", "Pd", "Pd", "Pd", "Pd", "Pd", "Pd", "Pd", "Pd", "Pd", "Pd", "Pd", "Pd", "Te", "Pd", "Pd", "Pd", "Pd", "Pd", "Pd", "Pd", "Pd", "Pd", "Pd", "Pd", "Pd", "Pd", "Pd", "Pd", "Pd", "Pd", "Pd"], "cell": [[8.290332, 0.0, 0.0], [0.0, 8.290332, 0.0], [0.0, -0.829033, 21.45435]], "positions": [[0.695508, 4.896079, 16.168121], [2.075687, 0.815952, 17.321867], [0.693402, 3.042107, 17.93665], [2.077644, 5.423578, 18.444845], [0.695781, -0.621895, 19.134682], [2.077478, 1.658807, 19.897709], [0.69518, 3.997262, 20.467224], [2.082917, 6.315155, 21.065844], [0.699411, 1.101365, 0.387048], [2.083178, 3.395074, 1.001438], [0.713876, 5.776757, 1.540016], [2.093505, 8.036095, 2.306831], [0.717456, 1.937917, 3.085613], [2.08538, 4.380588, 3.521524], [0.705019, 6.641978, 4.177817], [2.09206, 2.60655, 5.363046], [2.077601, 7.168345, 15.63055], [0.695676, 1.244226, 15.030641], [2.077731, 3.48718, 14.343258], [0.696439, 5.814546, 13.641926], [2.077727, -0.15201, 13.045397], [0.695951, 2.141836, 12.392096], [2.077281, 4.441872, 11.716298], [0.695929, 6.758533, 11.073552], [2.078032, 0.763028, 10.439108], [0.694808, 3.072836, 9.78855], [2.078202, 5.38256, 9.123435], [0.699855, 7.682483, 8.462651], [2.080808, 1.692827, 7.86663], [0.69999, 4.041691, 7.173801], [2.082258, 6.275444, 6.481335], [0.688549, 0.352524, 5.846046], [3.459658, 4.897365, 16.166601], [4.843629, 0.815952, 17.321867], [3.459658, 3.044458, 17.933051], [4.841672, 5.423578, 18.444845], [3.459658, -0.62208, 19.120775], [4.841838, 1.658807, 19.897709], [3.459658, 3.999214, 20.464066], [4.836399, 6.315155, 21.065844], [3.459658, 1.104572, 0.371287], [4.836138, 3.395074, 1.001438], [3.459658, 5.749975, 1.55509], [4.825812, 8.036095, 2.306831], [3.459658, 1.981673, 3.059116], [4.833936, 4.380588, 3.521524], [3.459658, 6.633597, 4.160857], [4.827257, 2.60655, 5.363046], [4.841715, 7.168345, 15.63055], [3.459658, 1.244257, 15.03241], [4.841586, 3.48718, 14.343258], [3.459658, 5.81511, 13.642845], [4.841589, -0.15201, 13.045397], [3.459658, 2.141098, 12.39481], [4.842035, 4.441872, 11.716298], [3.459658, 6.757257, 11.076301], [4.841284, 0.763028, 10.439108], [3.459658, 3.074648, 9.794126], [4.841114, 5.38256, 9.123435], [3.459658, 7.671574, 8.466182], [4.838508, 1.692827, 7.86663], [3.459658, 4.031957, 7.177268], [4.837058, 6.275444, 6.481335], [3.459658, 0.315901, 5.853067], [6.223809, 4.896079, 16.168121], [7.604824, 0.810073, 17.321291], [6.225914, 3.042107, 17.93665], [7.604824, 5.422249, 18.448584], [6.223535, -0.621895, 19.134682], [7.604824, 1.660606, 19.913841], [6.224136, 3.997262, 20.467224], [7.604824, 6.321188, 21.068772], [6.219905, 1.101365, 0.387048], [7.604824, 3.392926, 1.050294], [6.20544, 5.776757, 1.540016], [7.604824, 8.040995, 2.318614], [6.20186, 1.937917, 3.085613], [7.604824, 4.444809, 3.462934], [6.214298, 6.641978, 4.177817], [7.604824, 2.680537, 5.311826], [7.604824, 7.167797, 15.625927], [6.22364, 1.244226, 15.030641], [7.604824, 3.48752, 14.342208], [6.222877, 5.814546, 13.641926], [7.604824, -0.151896, 13.043075], [6.223365, 2.141836, 12.392096], [7.604824, 4.442755, 11.714626], [6.223387, 6.758533, 11.073552], [7.604824, 0.763845, 10.435914], [6.224508, 3.072836, 9.78855], [7.604824, 5.383038, 9.122722], [6.219461, 7.682483, 8.462651], [7.604824, 1.707277, 7.845517], [6.219326, 4.041691, 7.173801], [7.604824, 6.310623, 6.509945], [6.230767, 0.352524, 5.846046]]}, "relaxed_by_dft_angstrom": {"symbols": ["Pd", "Pd", "Pd", "Pd", "Pd", "Pd", "Pd", "Pd", "Pd", "Pd", "Pd", "Pd", "Pd", "Pd", "Pd", "Pd", "Pd", "Pd", "Pd", "Pd", "Pd", "Pd", "Pd", "Pd", "Pd", "Pd", "Pd", "Pd", "Pd", "Pd", "Pd", "Pd", "Pd", "Pd", "Pd", "Pd", "Pd", "Pd", "Pd", "Pd", "Pd", "Pd", "Pd", "Pd", "Pd", "Pd", "Pd", "Pd", "Pd", "Pd", "Pd", "Pd", "Pd", "Pd", "Pd", "Pd", "Pd", "Pd", "Pd", "Pd", "Pd", "Pd", "Pd", "Pd", "Pd", "Pd", "Pd", "Pd", "Pd", "Pd", "Pd", "Pd", "Pd", "Pd", "Pd", "Pd", "Pd", "Te", "Pd", "Pd", "Pd", "Pd", "Pd", "Pd", "Pd", "Pd", "Pd", "Pd", "Pd", "Pd", "Pd", "Pd", "Pd", "Pd", "Pd", "Pd"], "cell": [[8.290332, 0.0, 0.0], [0.0, 8.290332, 0.0], [0.0, -0.829033, 21.45435]], "positions": [[0.695508, 4.896079, 16.168121], [2.075687, 0.815952, 17.321867], [0.693402, 3.042107, 17.93665], [2.077644, 5.423578, 18.444845], [0.695781, -0.621895, 19.134682], [2.077478, 1.658807, 19.897709], [0.69518, 3.997262, 20.467224], [2.082917, 6.315155, 21.065844], [0.699411, 1.101365, 0.387048], [2.083178, 3.395074, 1.001438], [0.713876, 5.776757, 1.540016], [2.093505, 8.036095, 2.306831], [0.717456, 1.937917, 3.085613], [2.08538, 4.380588, 3.521524], [0.705019, 6.641978, 4.177817], [2.09206, 2.60655, 5.363046], [2.077601, 7.168345, 15.63055], [0.695676, 1.244226, 15.030641], [2.077731, 3.48718, 14.343258], [0.696439, 5.814546, 13.641926], [2.077727, -0.15201, 13.045397], [0.695951, 2.141836, 12.392096], [2.077281, 4.441872, 11.716298], [0.695929, 6.758533, 11.073552], [2.078032, 0.763028, 10.439108], [0.694808, 3.072836, 9.78855], [2.078202, 5.38256, 9.123435], [0.699855, 7.682483, 8.462651], [2.080808, 1.692827, 7.86663], [0.69999, 4.041691, 7.173801], [2.082258, 6.275444, 6.481335], [0.688549, 0.352524, 5.846046], [3.459658, 4.897365, 16.166601], [4.843629, 0.815952, 17.321867], [3.459658, 3.044458, 17.933051], [4.841672, 5.423578, 18.444845], [3.459658, -0.62208, 19.120775], [4.841838, 1.658807, 19.897709], [3.459658, 3.999214, 20.464066], [4.836399, 6.315155, 21.065844], [3.459658, 1.104572, 0.371287], [4.836138, 3.395074, 1.001438], [3.459658, 5.749975, 1.55509], [4.825812, 8.036095, 2.306831], [3.459658, 1.981673, 3.059116], [4.833936, 4.380588, 3.521524], [3.459658, 6.633597, 4.160857], [4.827257, 2.60655, 5.363046], [4.841715, 7.168345, 15.63055], [3.459658, 1.244257, 15.03241], [4.841586, 3.48718, 14.343258], [3.459658, 5.81511, 13.642845], [4.841589, -0.15201, 13.045397], [3.459658, 2.141098, 12.39481], [4.842035, 4.441872, 11.716298], [3.459658, 6.757257, 11.076301], [4.841284, 0.763028, 10.439108], [3.459658, 3.074648, 9.794126], [4.841114, 5.38256, 9.123435], [3.459658, 7.671574, 8.466182], [4.838508, 1.692827, 7.86663], [3.459658, 4.031957, 7.177268], [4.837058, 6.275444, 6.481335], [3.459658, 0.315901, 5.853067], [6.223809, 4.896079, 16.168121], [7.604824, 0.810073, 17.321291], [6.225914, 3.042107, 17.93665], [7.604824, 5.422249, 18.448584], [6.223535, -0.621895, 19.134682], [7.604824, 1.660606, 19.913841], [6.224136, 3.997262, 20.467224], [7.604824, 6.321188, 21.068772], [6.219905, 1.101365, 0.387048], [7.604824, 3.392926, 1.050294], [6.20544, 5.776757, 1.540016], [7.604824, 8.040995, 2.318614], [6.20186, 1.937917, 3.085613], [7.604824, 4.444809, 3.462934], [6.214298, 6.641978, 4.177817], [7.604824, 2.680537, 5.311826], [7.604824, 7.167797, 15.625927], [6.22364, 1.244226, 15.030641], [7.604824, 3.48752, 14.342208], [6.222877, 5.814546, 13.641926], [7.604824, -0.151896, 13.043075], [6.223365, 2.141836, 12.392096], [7.604824, 4.442755, 11.714626], [6.223387, 6.758533, 11.073552], [7.604824, 0.763845, 10.435914], [6.224508, 3.072836, 9.78855], [7.604824, 5.383038, 9.122722], [6.219461, 7.682483, 8.462651], [7.604824, 1.707277, 7.845517], [6.219326, 4.041691, 7.173801], [7.604824, 6.310623, 6.509945], [6.230767, 0.352524, 5.846046]]}}, {"cell": "Σ9(221) tilt boundary with one Te", "site": "in place of one Pd, 0.1 Å from site 4, with like sites only 2.76 Å apart, 11 neighbours at 2.73–2.80 Å and the next at 3.64", "energy_from_the_grain_eV": -0.24, "k_mesh": [4, 4, 2], "energy_eV": -670633.8141642481, "stress_GPa": [[0.7004, -0.0, -0.0], [-0.0, -0.3678, -0.1167], [-0.0, -0.1167, -1.1649]], "total_site_moment_bohr_magnetons": 0.0, "start_made_by": "relaxation in the learned potential PET-OMat", "start_angstrom": {"symbols": ["Pd", "Pd", "Pd", "Pd", "Pd", "Pd", "Pd", "Pd", "Pd", "Pd", "Pd", "Pd", "Pd", "Pd", "Pd", "Pd", "Pd", "Pd", "Pd", "Pd", "Pd", "Pd", "Pd", "Pd", "Pd", "Pd", "Pd", "Pd", "Pd", "Pd", "Pd", "Pd", "Pd", "Pd", "Pd", "Pd", "Pd", "Pd", "Pd", "Pd", "Pd", "Pd", "Pd", "Pd", "Pd", "Pd", "Pd", "Pd", "Pd", "Pd", "Pd", "Pd", "Pd", "Pd", "Pd", "Pd", "Pd", "Pd", "Pd", "Pd", "Pd", "Pd", "Pd", "Pd", "Pd", "Pd", "Pd", "Pd", "Pd", "Pd", "Pd", "Pd", "Pd", "Pd", "Pd", "Pd", "Pd", "Pd", "Pd", "Pd", "Pd", "Te", "Pd", "Pd", "Pd", "Pd", "Pd", "Pd", "Pd", "Pd", "Pd", "Pd", "Pd", "Pd", "Pd", "Pd"], "cell": [[8.290332, 0.0, 0.0], [0.0, 8.290332, 0.0], [0.0, -0.829033, 21.45435]], "positions": [[0.706151, 4.826296, 16.155255], [2.077936, 0.851411, 17.339187], [0.704431, 3.08785, 18.002476], [2.077936, 5.492952, 18.436885], [0.692741, -0.56739, 19.150505], [2.077936, 1.710586, 19.935346], [0.695037, 4.073369, 20.495643], [2.077936, 6.372189, 21.100924], [0.696841, 1.164278, 0.399952], [2.077936, 3.478904, 1.021994], [0.694917, 5.822002, 1.587094], [2.077936, 8.11336, 2.33895], [0.696783, 2.064044, 3.032339], [2.077936, 4.442047, 3.560352], [0.696108, 6.681849, 4.152088], [2.077936, 2.570301, 5.313638], [2.077936, 7.127806, 15.674411], [0.722088, 1.18379, 15.015794], [2.077936, 3.444882, 14.303715], [0.696772, 5.775942, 13.647271], [2.077936, -0.203874, 13.025612], [0.7024, 2.096086, 12.357823], [2.077936, 4.411528, 11.69404], [0.696525, 6.709938, 11.052846], [2.077936, 0.713785, 10.408481], [0.695193, 3.03581, 9.767657], [2.077936, 5.329098, 9.082146], [0.697013, 7.622863, 8.44097], [2.077936, 1.661163, 7.845149], [0.694992, 3.984669, 7.134738], [2.077936, 6.225502, 6.443214], [0.696965, 0.304448, 5.865066], [3.449721, 4.826296, 16.155255], [4.848068, 0.899247, 17.322061], [3.451441, 3.08785, 18.002476], [4.836063, 5.491759, 18.43434], [3.463131, -0.56739, 19.150505], [4.840021, 1.711991, 19.937464], [3.460835, 4.073369, 20.495643], [4.839941, 6.379313, 21.095179], [3.459031, 1.164278, 0.399952], [4.840301, 3.477931, 1.02926], [3.460955, 5.822002, 1.587094], [4.84122, 8.115223, 2.339227], [3.459089, 2.064044, 3.032339], [4.841225, 4.442516, 3.565305], [3.459764, 6.681849, 4.152088], [4.840887, 2.568225, 5.314327], [4.831415, 7.107239, 15.710959], [3.433784, 1.18379, 15.015794], [4.838546, 3.428232, 14.33039], [3.4591, 5.775942, 13.647271], [4.834054, -0.210854, 13.04743], [3.453472, 2.096086, 12.357823], [4.837599, 4.407041, 11.699044], [3.459347, 6.709938, 11.052846], [4.839295, 0.712959, 10.411284], [3.460679, 3.03581, 9.767657], [4.841487, 5.334693, 9.087723], [3.458859, 7.622863, 8.44097], [4.841808, 1.660587, 7.844941], [3.46088, 3.984669, 7.134738], [4.840835, 6.228791, 6.445604], [3.458907, 0.304448, 5.865066], [6.223102, 4.832379, 16.168022], [7.598136, 0.899247, 17.322061], [6.223102, 3.119916, 18.04368], [7.610141, 5.491759, 18.43434], [6.223102, -0.565627, 19.148671], [7.606183, 1.711991, 19.937464], [6.223102, 4.079059, 20.518456], [7.606263, 6.379313, 21.095179], [6.223102, 1.166151, 0.400085], [7.605903, 3.477931, 1.02926], [6.223102, 5.82604, 1.592187], [7.604984, 8.115223, 2.339227], [6.223102, 2.064063, 3.033889], [7.604979, 4.442516, 3.565305], [6.223102, 6.682745, 4.154047], [7.605317, 2.568225, 5.314327], [7.614789, 7.107239, 15.710959], [6.223102, 1.149128, 14.97545], [7.607658, 3.428232, 14.33039], [6.223102, 5.761533, 13.650364], [7.61215, -0.210854, 13.04743], [6.223102, 2.104164, 12.338411], [7.608605, 4.407041, 11.699044], [6.223102, 6.708061, 11.059146], [7.606909, 0.712959, 10.411284], [6.223102, 3.039326, 9.762463], [7.604717, 5.334693, 9.087723], [6.223102, 7.624072, 8.444555], [7.604396, 1.660587, 7.844941], [6.223102, 3.988573, 7.130761], [7.605369, 6.228791, 6.445604], [6.223102, 0.3048, 5.866689]]}, "relaxed_by_dft_angstrom": {"symbols": ["Pd", "Pd", "Pd", "Pd", "Pd", "Pd", "Pd", "Pd", "Pd", "Pd", "Pd", "Pd", "Pd", "Pd", "Pd", "Pd", "Pd", "Pd", "Pd", "Pd", "Pd", "Pd", "Pd", "Pd", "Pd", "Pd", "Pd", "Pd", "Pd", "Pd", "Pd", "Pd", "Pd", "Pd", "Pd", "Pd", "Pd", "Pd", "Pd", "Pd", "Pd", "Pd", "Pd", "Pd", "Pd", "Pd", "Pd", "Pd", "Pd", "Pd", "Pd", "Pd", "Pd", "Pd", "Pd", "Pd", "Pd", "Pd", "Pd", "Pd", "Pd", "Pd", "Pd", "Pd", "Pd", "Pd", "Pd", "Pd", "Pd", "Pd", "Pd", "Pd", "Pd", "Pd", "Pd", "Pd", "Pd", "Pd", "Pd", "Pd", "Pd", "Te", "Pd", "Pd", "Pd", "Pd", "Pd", "Pd", "Pd", "Pd", "Pd", "Pd", "Pd", "Pd", "Pd", "Pd"], "cell": [[8.290332, 0.0, 0.0], [0.0, 8.290332, 0.0], [0.0, -0.829033, 21.45435]], "positions": [[0.706702, 4.83465, 16.159979], [2.077936, 0.838397, 17.336057], [0.706216, 3.079207, 17.997641], [2.077936, 5.482091, 18.440497], [0.692263, -0.57461, 19.148471], [2.077936, 1.705684, 19.933049], [0.69512, 4.068813, 20.495242], [2.077936, 6.371758, 21.10313], [0.697186, 1.166896, 0.397049], [2.077936, 3.479984, 1.026217], [0.694958, 5.82334, 1.58609], [2.077936, 8.122997, 2.334958], [0.696692, 2.07658, 3.03578], [2.077936, 4.453306, 3.568713], [0.696162, 6.700749, 4.145684], [2.077936, 2.569791, 5.315658], [2.077936, 7.128654, 15.648108], [0.723715, 1.192797, 15.013899], [2.077936, 3.45243, 14.308394], [0.696268, 5.771303, 13.639315], [2.077936, -0.204639, 13.018141], [0.704418, 2.102968, 12.363871], [2.077936, 4.412134, 11.692827], [0.696801, 6.706653, 11.042826], [2.077936, 0.718358, 10.419323], [0.695629, 3.035075, 9.766294], [2.077936, 5.32693, 9.074961], [0.696566, 7.620212, 8.445588], [2.077936, 1.658927, 7.851962], [0.694926, 3.982907, 7.134381], [2.077936, 6.225201, 6.434248], [0.696712, 0.307036, 5.876986], [3.44917, 4.83465, 16.159979], [4.847419, 0.883689, 17.321258], [3.449656, 3.079207, 17.997641], [4.837004, 5.480408, 18.437739], [3.463609, -0.57461, 19.148471], [4.840909, 1.70756, 19.938877], [3.460752, 4.068813, 20.495242], [4.839172, 6.378035, 21.099301], [3.458686, 1.166896, 0.397049], [4.83965, 3.480445, 1.032813], [3.460914, 5.82334, 1.58609], [4.841279, 8.125322, 2.335138], [3.45918, 2.07658, 3.03578], [4.841067, 4.453795, 3.573406], [3.45971, 6.700749, 4.145684], [4.841453, 2.568001, 5.316718], [4.829846, 7.104452, 15.689055], [3.432157, 1.192797, 15.013899], [4.839947, 3.431106, 14.336906], [3.459604, 5.771303, 13.639315], [4.831537, -0.215595, 13.037758], [3.451454, 2.102968, 12.363871], [4.838396, 4.405322, 11.7008], [3.459071, 6.706653, 11.042826], [4.840649, 0.715724, 10.421659], [3.460243, 3.035075, 9.766294], [4.841718, 5.328592, 9.082982], [3.459306, 7.620212, 8.445588], [4.84152, 1.658624, 7.853527], [3.460946, 3.982907, 7.134381], [4.841751, 6.227856, 6.436081], [3.45916, 0.307036, 5.876986], [6.223102, 4.839814, 16.177635], [7.598785, 0.883689, 17.321258], [6.223102, 3.108644, 18.043653], [7.6092, 5.480408, 18.437739], [6.223102, -0.573868, 19.154428], [7.605295, 1.70756, 19.938877], [6.223102, 4.076149, 20.518603], [7.607032, 6.378035, 21.099301], [6.223102, 1.169214, 0.399624], [7.606554, 3.480445, 1.032813], [6.223102, 5.82797, 1.591636], [7.604925, 8.125322, 2.335138], [6.223102, 2.076947, 3.037862], [7.605137, 4.453795, 3.573406], [6.223102, 6.702651, 4.147017], [7.604751, 2.568001, 5.316718], [7.616358, 7.104452, 15.689055], [6.223102, 1.134863, 14.979924], [7.606257, 3.431106, 14.336906], [6.223102, 5.751175, 13.641446], [7.614667, -0.215595, 13.037758], [6.223102, 2.104034, 12.353904], [7.607808, 4.405322, 11.7008], [6.223102, 6.702203, 11.049533], [7.605555, 0.715724, 10.421659], [6.223102, 3.036428, 9.766312], [7.604486, 5.328592, 9.082982], [6.223102, 7.621089, 8.448961], [7.604684, 1.658624, 7.853527], [6.223102, 3.985395, 7.133528], [7.604453, 6.227856, 6.436081], [6.223102, 0.306962, 5.878499]]}}, {"cell": "clean Σ5(100) twist boundary", "k_mesh": [4, 4, 2], "energy_eV": -698565.9906423743, "stress_GPa": [[2.1605, 0.0, -0.0], [0.0, 2.1605, -0.0], [-0.0, -0.0, -0.3227]], "total_site_moment_bohr_magnetons": 0.0, "start_made_by": "relaxation in the learned potential PET-OMat", "start_angstrom": {"symbols": ["Pd", "Pd", "Pd", "Pd", "Pd", "Pd", "Pd", "Pd", "Pd", "Pd", "Pd", "Pd", "Pd", "Pd", "Pd", "Pd", "Pd", "Pd", "Pd", "Pd", "Pd", "Pd", "Pd", "Pd", "Pd", "Pd", "Pd", "Pd", "Pd", "Pd", "Pd", "Pd", "Pd", "Pd", "Pd", "Pd", "Pd", "Pd", "Pd", "Pd", "Pd", "Pd", "Pd", "Pd", "Pd", "Pd", "Pd", "Pd", "Pd", "Pd", "Pd", "Pd", "Pd", "Pd", "Pd", "Pd", "Pd", "Pd", "Pd", "Pd", "Pd", "Pd", "Pd", "Pd", "Pd", "Pd", "Pd", "Pd", "Pd", "Pd", "Pd", "Pd", "Pd", "Pd", "Pd", "Pd", "Pd", "Pd", "Pd", "Pd", "Pd", "Pd", "Pd", "Pd", "Pd", "Pd", "Pd", "Pd", "Pd", "Pd", "Pd", "Pd", "Pd", "Pd", "Pd", "Pd", "Pd", "Pd", "Pd", "Pd"], "cell": [[8.290332, -2.763444, 0.0], [2.763444, 8.290332, 0.0], [0.0, 0.0, 20.149965]], "positions": [[8.56476, 2.975949, 16.29639], [3.108449, 2.921573, 16.29639], [2.983496, 5.668816, 16.29639], [0.290629, 0.087552, 16.29639], [8.57286, 0.150028, 16.052648], [9.954582, 4.295194, 18.255777], [4.441888, 4.322598, 18.193083], [7.218542, 1.517556, 18.193083], [1.636847, 1.545944, 18.193083], [1.650056, 4.267791, 18.193083], [0.291042, 0.158407, 0.010565], [8.57286, 0.150028, 0.010565], [8.564347, 2.905094, 0.010565], [3.037594, 2.921986, 0.010565], [3.054351, 5.668403, 0.010565], [1.636847, 1.545944, 1.978013], [1.650056, 4.267791, 1.978013], [9.954582, 4.295194, 1.915319], [4.441888, 4.322598, 1.978013], [7.218542, 1.517556, 1.978013], [3.108449, 2.921573, 3.874706], [2.983496, 5.668816, 3.874706], [5.817517, 2.850996, 3.874706], [8.57286, 0.150028, 4.118448], [8.56476, 2.975949, 3.874706], [8.25255, 2.039318, 13.949689], [2.171818, 3.233783, 13.949689], [9.954582, 4.295194, 14.193431], [6.683571, -0.170282, 13.949689], [0.602839, 1.024183, 13.949689], [1.945682, 5.154667, 12.052995], [4.146263, 3.435722, 12.052995], [6.331666, 1.813182, 12.052995], [8.57286, 0.150028, 11.990302], [8.050611, 4.013763, 12.052995], [6.626639, -0.1281, 10.085548], [0.560657, 0.967251, 10.085548], [8.294732, 2.09625, 10.085548], [2.22875, 3.191601, 10.085548], [9.954582, 4.295194, 10.085548], [8.57286, 0.150028, 8.180794], [2.523723, 1.250319, 8.118101], [1.945682, 5.154667, 8.118101], [4.146263, 3.435722, 8.118101], [6.331666, 1.813182, 8.118101], [2.171818, 3.233783, 6.221407], [9.954582, 4.295194, 5.977665], [6.683571, -0.170282, 6.221407], [0.602839, 1.024183, 6.221407], [8.25255, 2.039318, 6.221407], [3.037872, 0.212505, 16.29639], [8.635337, 5.685017, 16.29639], [5.74694, 0.141928, 16.29639], [5.817517, 2.850996, 16.29639], [5.809416, 5.676916, 16.052648], [4.427694, 1.53175, 18.255777], [7.205332, -1.20429, 18.193083], [4.455098, 7.044445, 18.193083], [7.163735, 4.309388, 18.193083], [4.4135, -1.259097, 18.193083], [5.81793, 2.921851, 0.010565], [5.809416, 5.676916, 0.010565], [3.037459, 0.14165, 0.010565], [8.564482, 5.68543, 0.010565], [5.817795, 0.141515, 0.010565], [7.163735, 4.309388, 1.978013], [4.4135, -1.259097, 1.978013], [4.427694, 1.53175, 1.915319], [7.205332, -1.20429, 1.978013], [4.455098, 7.044445, 1.978013], [8.635337, 5.685017, 3.874706], [5.74694, 0.141928, 3.874706], [0.290629, 0.087552, 3.874706], [5.809416, 5.676916, 4.118448], [3.037872, 0.212505, 3.874706], [2.725662, -0.724126, 13.949689], [7.698706, 5.997227, 13.949689], [4.427694, 1.53175, 14.193431], [3.920127, 5.356606, 13.949689], [6.129727, 3.787627, 13.949689], [4.709126, -0.372221, 12.052995], [6.909707, -2.091166, 12.052995], [3.568222, 7.34007, 12.052995], [5.809416, 5.676916, 11.990302], [2.523723, 1.250319, 12.052995], [3.863195, 5.398788, 10.085548], [6.087545, 3.730695, 10.085548], [2.767844, -0.667194, 10.085548], [7.755638, 5.955045, 10.085548], [4.427694, 1.53175, 10.085548], [5.809416, 5.676916, 8.180794], [8.050611, 4.013763, 8.118101], [4.709126, -0.372221, 8.118101], [6.909707, -2.091166, 8.118101], [3.568222, 7.34007, 8.118101], [7.698706, 5.997227, 6.221407], [4.427694, 1.53175, 5.977665], [3.920127, 5.356606, 6.221407], [6.129727, 3.787627, 6.221407], [2.725662, -0.724126, 6.221407]]}, "relaxed_by_dft_angstrom": {"symbols": ["Pd", "Pd", "Pd", "Pd", "Pd", "Pd", "Pd", "Pd", "Pd", "Pd", "Pd", "Pd", "Pd", "Pd", "Pd", "Pd", "Pd", "Pd", "Pd", "Pd", "Pd", "Pd", "Pd", "Pd", "Pd", "Pd", "Pd", "Pd", "Pd", "Pd", "Pd", "Pd", "Pd", "Pd", "Pd", "Pd", "Pd", "Pd", "Pd", "Pd", "Pd", "Pd", "Pd", "Pd", "Pd", "Pd", "Pd", "Pd", "Pd", "Pd", "Pd", "Pd", "Pd", "Pd", "Pd", "Pd", "Pd", "Pd", "Pd", "Pd", "Pd", "Pd", "Pd", "Pd", "Pd", "Pd", "Pd", "Pd", "Pd", "Pd", "Pd", "Pd", "Pd", "Pd", "Pd", "Pd", "Pd", "Pd", "Pd", "Pd", "Pd", "Pd", "Pd", "Pd", "Pd", "Pd", "Pd", "Pd", "Pd", "Pd", "Pd", "Pd", "Pd", "Pd", "Pd", "Pd", "Pd", "Pd", "Pd", "Pd"], "cell": [[8.290332, -2.763444, 0.0], [2.763444, 8.290332, 0.0], [0.0, 0.0, 20.149965]], "positions": [[8.561936, 2.984952, 16.293233], [3.117452, 2.924397, 16.293233], [2.974493, 5.665992, 16.293233], [0.293453, 0.078549, 16.293233], [8.57286, 0.150028, 16.050389], [9.954582, 4.295194, 18.257148], [4.439693, 4.324836, 18.194437], [7.22078, 1.519752, 18.194437], [1.634609, 1.543749, 18.194437], [1.652252, 4.265553, 18.194437], [0.287101, 0.160391, 0.010565], [8.57286, 0.150028, 0.010565], [8.568288, 2.90311, 0.010565], [3.03561, 2.918045, 0.010565], [3.056334, 5.672344, 0.010565], [1.634609, 1.543749, 1.976659], [1.652252, 4.265553, 1.976659], [9.954582, 4.295194, 1.913948], [4.439693, 4.324836, 1.976659], [7.22078, 1.519752, 1.976659], [3.117452, 2.924397, 3.877863], [2.974493, 5.665992, 3.877863], [5.820341, 2.841993, 3.877863], [8.57286, 0.150028, 4.120707], [8.561936, 2.984952, 3.877863], [8.244889, 2.03381, 13.952845], [2.16631, 3.241444, 13.952845], [9.954582, 4.295194, 14.19569], [6.689079, -0.177943, 13.952845], [0.6105, 1.029691, 13.952845], [1.948781, 5.15514, 12.051642], [4.143164, 3.435249, 12.051642], [6.331193, 1.816281, 12.051642], [8.57286, 0.150028, 11.988931], [8.051084, 4.010664, 12.051642], [6.627417, -0.123757, 10.085548], [0.556313, 0.968029, 10.085548], [8.299075, 2.095472, 10.085548], [2.227972, 3.187257, 10.085548], [9.954582, 4.295194, 10.085548], [8.57286, 0.150028, 8.182165], [2.524196, 1.24722, 8.119454], [1.948781, 5.15514, 8.119454], [4.143164, 3.435249, 8.119454], [6.331193, 1.816281, 8.119454], [2.16631, 3.241444, 6.21825], [9.954582, 4.295194, 5.975406], [6.689079, -0.177943, 6.21825], [0.6105, 1.029691, 6.21825], [8.244889, 2.03381, 6.21825], [3.035048, 0.221508, 16.293233], [8.64434, 5.687841, 16.293233], [5.737937, 0.139104, 16.293233], [5.820341, 2.841993, 16.293233], [5.809416, 5.676916, 16.050389], [4.427694, 1.53175, 18.257148], [7.203137, -1.202052, 18.194437], [4.457336, 7.04664, 18.194437], [7.161497, 4.307193, 18.194437], [4.415696, -1.261335, 18.194437], [5.813989, 2.923835, 0.010565], [5.809416, 5.676916, 0.010565], [3.0414, 0.139666, 0.010565], [8.562498, 5.681489, 0.010565], [5.819778, 0.145456, 0.010565], [7.161497, 4.307193, 1.976659], [4.415696, -1.261335, 1.976659], [4.427694, 1.53175, 1.913948], [7.203137, -1.202052, 1.976659], [4.457336, 7.04664, 1.976659], [8.64434, 5.687841, 3.877863], [5.737937, 0.139104, 3.877863], [0.293453, 0.078549, 3.877863], [5.809416, 5.676916, 4.120707], [3.035048, 0.221508, 3.877863], [2.718001, -0.729634, 13.952845], [7.693198, 6.004888, 13.952845], [4.427694, 1.53175, 14.19569], [3.925635, 5.348945, 13.952845], [6.137388, 3.793135, 13.952845], [4.712225, -0.371748, 12.051642], [6.906608, -2.091639, 12.051642], [3.567749, 7.343169, 12.051642], [5.809416, 5.676916, 11.988931], [2.524196, 1.24722, 12.051642], [3.863973, 5.403131, 10.085548], [6.083201, 3.731473, 10.085548], [2.772187, -0.667972, 10.085548], [7.75486, 5.950701, 10.085548], [4.427694, 1.53175, 10.085548], [5.809416, 5.676916, 8.182165], [8.051084, 4.010664, 8.119454], [4.712225, -0.371748, 8.119454], [6.906608, -2.091639, 8.119454], [3.567749, 7.343169, 8.119454], [7.693198, 6.004888, 6.21825], [4.427694, 1.53175, 5.975406], [3.925635, 5.348945, 6.21825], [6.137388, 3.793135, 6.21825], [2.718001, -0.729634, 6.21825]]}}, {"cell": "Σ5(100) twist boundary with one Te", "site": "in place of one Pd, 0.1 Å from site 1, with like sites only 2.55 Å apart, 10 neighbours at 2.54–2.97 Å and the next at 3.64", "energy_from_the_grain_eV": -0.608, "k_mesh": [4, 4, 2], "energy_eV": -698576.9778806204, "stress_GPa": [[1.6003, -0.0128, 0.1377], [-0.0128, 1.5635, 0.0705], [0.1377, 0.0705, -0.9493]], "total_site_moment_bohr_magnetons": 0.0, "start_made_by": "relaxation in the learned potential PET-OMat", "start_angstrom": {"symbols": ["Pd", "Pd", "Pd", "Pd", "Pd", "Pd", "Pd", "Pd", "Pd", "Pd", "Pd", "Pd", "Pd", "Pd", "Pd", "Pd", "Pd", "Pd", "Pd", "Pd", "Pd", "Pd", "Pd", "Pd", "Pd", "Pd", "Pd", "Pd", "Pd", "Pd", "Pd", "Pd", "Pd", "Pd", "Pd", "Pd", "Pd", "Pd", "Pd", "Pd", "Pd", "Pd", "Pd", "Pd", "Pd", "Pd", "Pd", "Pd", "Pd", "Pd", "Pd", "Te", "Pd", "Pd", "Pd", "Pd", "Pd", "Pd", "Pd", "Pd", "Pd", "Pd", "Pd", "Pd", "Pd", "Pd", "Pd", "Pd", "Pd", "Pd", "Pd", "Pd", "Pd", "Pd", "Pd", "Pd", "Pd", "Pd", "Pd", "Pd", "Pd", "Pd", "Pd", "Pd", "Pd", "Pd", "Pd", "Pd", "Pd", "Pd", "Pd", "Pd", "Pd", "Pd", "Pd", "Pd", "Pd", "Pd", "Pd", "Pd"], "cell": [[8.290332, -2.763444, 0.0], [2.763444, 8.290332, 0.0], [0.0, 0.0, 20.149965]], "positions": [[8.531637, 2.983656, 16.273794], [3.088398, 2.91018, 16.302116], [2.949779, 5.631394, 16.28822], [0.246326, 0.057465, 16.272022], [8.566393, 0.150509, 16.04397], [9.946962, 4.258313, 18.294586], [4.405215, 4.314236, 18.210097], [7.194665, 1.514546, 18.194303], [1.613042, 1.527521, 18.202266], [1.622362, 4.246657, 18.206154], [0.271592, 0.152165, 0.032868], [8.552254, 0.141198, 0.025547], [8.54502, 2.884313, 0.035247], [3.014859, 2.90516, 0.031044], [3.039715, 5.653468, 0.034479], [1.61295, 1.540042, 1.995676], [1.637794, 4.258451, 1.99716], [9.940745, 4.285137, 1.928531], [4.424903, 4.313189, 1.999564], [7.202523, 1.50953, 1.995578], [3.104426, 2.915422, 3.889472], [2.959096, 5.657122, 3.895167], [5.807184, 2.834708, 3.891677], [8.561809, 0.150159, 4.133033], [8.546074, 2.982815, 3.887305], [8.285301, 2.0467, 13.914754], [2.197496, 3.264476, 13.944687], [9.996352, 4.282314, 14.158603], [6.7416, -0.124193, 13.913085], [0.644073, 1.059621, 13.94215], [1.977809, 5.169089, 12.030255], [4.170334, 3.455878, 12.044359], [6.351496, 1.838494, 12.031653], [8.608664, 0.162839, 11.962229], [8.072736, 4.034743, 12.046075], [6.647597, -0.111348, 10.082296], [0.584992, 0.979452, 10.078355], [8.320192, 2.111675, 10.075779], [2.25621, 3.202465, 10.075269], [9.976879, 4.313807, 10.08237], [8.5912, 0.160616, 8.184042], [2.546264, 1.260507, 8.119051], [1.967471, 5.172659, 8.121802], [4.16374, 3.451327, 8.116317], [6.348059, 1.831907, 8.120978], [2.178774, 3.259908, 6.226443], [9.961583, 4.305551, 5.981012], [6.705339, -0.161287, 6.224616], [0.630004, 1.042315, 6.218933], [8.260945, 2.046272, 6.229722], [3.001505, 0.230049, 16.292364], [8.602576, 5.660124, 16.373385], [5.720058, 0.131653, 16.258735], [5.778376, 2.843569, 16.291247], [5.764443, 5.682627, 16.048703], [4.409546, 1.525464, 18.263113], [7.185883, -1.20049, 18.206718], [4.425253, 7.037737, 18.202561], [7.123029, 4.293733, 18.220808], [4.374197, -1.249224, 18.216666], [5.789902, 2.91154, 0.028436], [5.780043, 5.668789, 0.035098], [3.016995, 0.136618, 0.027654], [8.541331, 5.675009, 0.038532], [5.798156, 0.145344, 0.031227], [7.142327, 4.297069, 1.989684], [4.394899, -1.266187, 1.990067], [4.40666, 1.521652, 1.9354], [7.185575, -1.206703, 1.991335], [4.438371, 7.03822, 1.995354], [8.628736, 5.678799, 3.879624], [5.720323, 0.127091, 3.894274], [0.275304, 0.073918, 3.890116], [5.800724, 5.676707, 4.131573], [3.016514, 0.218204, 3.888473], [2.736596, -0.711125, 13.944627], [7.747054, 6.029323, 14.012416], [4.439134, 1.539466, 14.187136], [3.94916, 5.364316, 13.946154], [6.162021, 3.79204, 13.952707], [4.738981, -0.365382, 12.053527], [6.934091, -2.075404, 12.046184], [3.598964, 7.360075, 12.043313], [5.844785, 5.690881, 11.998197], [2.558262, 1.263389, 12.042477], [3.889234, 5.420978, 10.079619], [6.104609, 3.752149, 10.082813], [2.800742, -0.656831, 10.085949], [7.778114, 5.965684, 10.082912], [4.450117, 1.548655, 10.078827], [5.829432, 5.690322, 8.182146], [8.068935, 4.027861, 8.120226], [4.733355, -0.358759, 8.12138], [6.92667, -2.078345, 8.117887], [3.587237, 7.358647, 8.120771], [7.708607, 6.022359, 6.221138], [4.435157, 1.541185, 5.981391], [3.940775, 5.365874, 6.224605], [6.155926, 3.806825, 6.218582], [2.734948, -0.718974, 6.228357]]}, "relaxed_by_dft_angstrom": {"symbols": ["Pd", "Pd", "Pd", "Pd", "Pd", "Pd", "Pd", "Pd", "Pd", "Pd", "Pd", "Pd", "Pd", "Pd", "Pd", "Pd", "Pd", "Pd", "Pd", "Pd", "Pd", "Pd", "Pd", "Pd", "Pd", "Pd", "Pd", "Pd", "Pd", "Pd", "Pd", "Pd", "Pd", "Pd", "Pd", "Pd", "Pd", "Pd", "Pd", "Pd", "Pd", "Pd", "Pd", "Pd", "Pd", "Pd", "Pd", "Pd", "Pd", "Pd", "Pd", "Te", "Pd", "Pd", "Pd", "Pd", "Pd", "Pd", "Pd", "Pd", "Pd", "Pd", "Pd", "Pd", "Pd", "Pd", "Pd", "Pd", "Pd", "Pd", "Pd", "Pd", "Pd", "Pd", "Pd", "Pd", "Pd", "Pd", "Pd", "Pd", "Pd", "Pd", "Pd", "Pd", "Pd", "Pd", "Pd", "Pd", "Pd", "Pd", "Pd", "Pd", "Pd", "Pd", "Pd", "Pd", "Pd", "Pd", "Pd", "Pd"], "cell": [[8.290332, -2.763444, 0.0], [2.763444, 8.290332, 0.0], [0.0, 0.0, 20.149965]], "positions": [[8.541003, 2.977873, 16.282259], [3.091857, 2.908789, 16.299253], [2.962329, 5.623922, 16.286691], [0.234671, 0.0609, 16.274354], [8.57238, 0.160949, 16.039926], [9.949604, 4.256617, 18.296105], [4.409058, 4.311977, 18.210092], [7.195492, 1.513188, 18.200659], [1.613488, 1.530485, 18.205474], [1.626223, 4.2464, 18.207381], [0.271731, 0.151908, 0.034747], [8.552461, 0.139637, 0.026669], [8.546177, 2.883712, 0.034958], [3.017866, 2.903834, 0.032251], [3.041533, 5.651816, 0.035343], [1.611119, 1.539826, 1.997234], [1.638088, 4.258176, 1.996746], [9.940962, 4.284674, 1.926338], [4.428204, 4.313213, 2.002479], [7.201234, 1.508901, 1.994802], [3.104623, 2.914369, 3.889201], [2.960121, 5.657895, 3.896351], [5.80912, 2.833107, 3.893143], [8.563683, 0.151247, 4.13288], [8.548494, 2.980417, 3.885896], [8.275218, 2.060866, 13.919163], [2.19173, 3.273019, 13.947083], [9.997788, 4.282066, 14.153326], [6.735129, -0.117158, 13.908787], [0.651613, 1.057029, 13.945677], [1.971684, 5.17282, 12.03023], [4.16321, 3.456697, 12.042374], [6.347468, 1.839295, 12.02957], [8.609283, 0.16856, 11.967651], [8.068384, 4.034697, 12.043191], [6.65022, -0.112688, 10.084156], [0.587338, 0.979448, 10.078716], [8.316801, 2.112583, 10.074197], [2.252385, 3.204681, 10.075087], [9.977177, 4.313446, 10.08145], [8.592751, 0.159621, 8.18231], [2.54738, 1.259927, 8.119049], [1.965633, 5.173599, 8.119826], [4.163094, 3.451327, 8.116083], [6.347762, 1.830132, 8.120687], [2.180169, 3.258993, 6.226354], [9.961739, 4.305728, 5.980362], [6.706507, -0.164366, 6.224399], [0.633969, 1.039834, 6.218644], [8.26109, 2.044969, 6.229029], [2.982615, 0.236862, 16.286719], [8.584573, 5.657069, 16.37743], [5.720852, 0.131012, 16.261552], [5.78642, 2.837544, 16.287555], [5.766033, 5.685715, 16.049564], [4.408705, 1.52753, 18.260593], [7.185436, -1.201931, 18.205619], [4.421311, 7.038856, 18.204134], [7.125411, 4.296009, 18.220501], [4.367674, -1.242547, 18.216597], [5.792351, 2.913988, 0.029099], [5.780667, 5.670315, 0.036311], [3.015737, 0.13543, 0.030377], [8.540216, 5.676493, 0.03664], [5.795425, 0.145062, 0.029693], [7.144235, 4.297383, 1.989493], [4.393215, -1.266371, 1.992614], [4.405825, 1.519849, 1.9372], [7.182824, -1.206625, 1.990064], [4.437266, 7.038077, 1.99888], [8.627788, 5.674553, 3.879209], [5.718619, 0.125467, 3.895336], [0.271912, 0.076907, 3.889457], [5.803513, 5.675757, 4.131601], [3.01419, 0.219004, 3.892787], [2.753356, -0.716374, 13.939212], [7.759223, 6.016559, 14.006142], [4.435145, 1.538938, 14.184395], [3.944266, 5.374255, 13.939839], [6.144536, 3.794011, 13.948554], [4.739495, -0.367004, 12.051035], [6.944207, -2.074541, 12.047918], [3.602976, 7.359758, 12.041865], [5.846128, 5.688131, 11.997879], [2.556679, 1.265176, 12.042667], [3.8881, 5.420987, 10.079007], [6.102561, 3.753696, 10.081052], [2.80111, -0.659323, 10.085396], [7.781564, 5.966264, 10.085344], [4.448926, 1.547822, 10.078226], [5.830862, 5.68996, 8.182271], [8.068417, 4.028106, 8.119392], [4.734978, -0.360767, 8.12276], [6.929809, -2.079323, 8.117249], [3.588624, 7.357317, 8.12026], [7.710843, 6.019664, 6.221935], [4.436689, 1.537838, 5.98351], [3.940584, 5.365872, 6.225137], [6.15541, 3.805183, 6.219931], [2.74012, -0.722902, 6.230567]]}}, {"cell": "Σ5(100) twist boundary with one Te", "site": "in place of one Pd, 0.1 Å from site 2, 12 neighbours at 2.82–2.98 Å and the next at 3.89", "energy_from_the_grain_eV": -0.116, "k_mesh": [4, 4, 2], "energy_eV": -698576.4787346331, "stress_GPa": [[1.5506, 0.0, -0.0], [0.0, 1.5506, 0.0], [-0.0, 0.0, -1.1425]], "total_site_moment_bohr_magnetons": 0.0, "start_made_by": "relaxation in the learned potential PET-OMat", "start_angstrom": {"symbols": ["Pd", "Pd", "Pd", "Pd", "Pd", "Pd", "Pd", "Pd", "Pd", "Pd", "Pd", "Pd", "Pd", "Pd", "Pd", "Pd", "Pd", "Pd", "Pd", "Pd", "Pd", "Pd", "Pd", "Pd", "Pd", "Pd", "Pd", "Pd", "Pd", "Pd", "Pd", "Pd", "Pd", "Pd", "Pd", "Pd", "Pd", "Pd", "Pd", "Pd", "Pd", "Pd", "Pd", "Pd", "Pd", "Pd", "Pd", "Pd", "Pd", "Pd", "Pd", "Pd", "Pd", "Pd", "Pd", "Pd", "Pd", "Pd", "Pd", "Pd", "Pd", "Pd", "Pd", "Pd", "Pd", "Pd", "Pd", "Pd", "Pd", "Pd", "Pd", "Pd", "Pd", "Pd", "Pd", "Pd", "Pd", "Te", "Pd", "Pd", "Pd", "Pd", "Pd", "Pd", "Pd", "Pd", "Pd", "Pd", "Pd", "Pd", "Pd", "Pd", "Pd", "Pd", "Pd", "Pd", "Pd", "Pd", "Pd", "Pd"], "cell": [[8.290332, -2.763444, 0.0], [2.763444, 8.290332, 0.0], [0.0, 0.0, 20.149965]], "positions": [[8.562851, 2.988555, 16.305569], [3.112604, 2.934927, 16.326945], [2.975076, 5.669659, 16.305569], [0.293971, 0.081883, 16.305569], [8.573577, 0.153497, 16.059156], [9.955299, 4.298663, 18.272329], [4.440695, 4.333419, 18.220555], [7.226612, 1.522935, 18.220555], [1.630211, 1.547503, 18.220555], [1.648708, 4.273467, 18.21356], [0.287957, 0.159263, 0.030535], [8.573577, 0.153497, 0.029858], [8.568866, 2.911175, 0.030535], [3.033397, 2.924486, 0.03047], [3.052454, 5.675674, 0.030535], [1.635134, 1.546798, 1.989039], [1.651153, 4.268336, 1.990224], [9.955299, 4.298663, 1.92921], [4.43999, 4.328497, 1.989039], [7.221689, 1.523641, 1.989039], [3.119506, 2.927343, 3.883046], [2.97326, 5.667651, 3.884123], [5.820536, 2.844125, 3.883046], [8.573577, 0.153497, 4.127231], [8.560843, 2.990371, 3.884123], [8.254523, 2.047908, 13.95427], [2.156524, 3.240867, 13.950087], [9.955299, 4.298663, 14.201155], [6.700299, -0.170429, 13.950087], [0.6023, 1.02253, 13.95427], [1.942598, 5.162803, 12.04323], [4.135593, 3.457932, 12.02636], [6.351124, 1.828037, 12.02636], [8.573577, 0.153497, 11.978928], [8.055995, 4.021033, 12.04323], [6.632744, -0.122731, 10.069808], [0.551478, 0.968183, 10.071862], [8.305344, 2.102255, 10.071862], [2.224079, 3.193169, 10.069808], [9.955299, 4.298663, 10.0696], [8.573577, 0.153497, 8.174654], [2.525252, 1.250615, 8.114306], [1.951215, 5.160323, 8.10806], [4.143808, 3.438378, 8.114306], [6.331571, 1.819823, 8.114306], [2.167455, 3.245592, 6.217535], [9.955299, 4.298663, 5.971061], [6.689368, -0.175154, 6.217535], [0.61323, 1.036095, 6.216692], [8.243593, 2.034343, 6.216692], [3.028703, 0.219411, 16.326945], [8.645191, 5.691111, 16.305569], [5.744219, 0.135511, 16.326945], [5.82812, 2.851027, 16.326945], [5.810133, 5.680385, 16.059156], [4.428411, 1.535219, 18.298073], [7.208115, -1.203029, 18.21356], [4.453607, 7.045847, 18.21356], [7.166659, 4.314923, 18.21356], [4.416128, -1.262981, 18.220555], [5.817678, 2.930233, 0.03047], [5.810133, 5.680385, 0.029858], [3.039145, 0.140205, 0.03047], [8.567811, 5.685097, 0.030535], [5.823425, 0.145953, 0.03047], [7.161528, 4.312478, 1.990224], [4.416833, -1.258058, 1.989039], [4.428411, 1.535219, 1.923978], [7.20567, -1.197898, 1.990224], [4.458739, 7.048292, 1.990224], [8.647007, 5.693119, 3.884123], [5.737317, 0.143095, 3.883046], [0.29598, 0.080067, 3.884123], [5.810133, 5.680385, 4.127231], [3.036287, 0.226313, 3.883046], [2.722763, -0.736669, 13.950087], [7.704545, 5.999439, 13.95427], [4.428411, 1.535219, 14.238887], [3.915722, 5.361331, 13.95427], [6.13406, 3.807107, 13.950087], [4.721229, -0.387494, 12.02636], [6.914225, -2.092364, 12.04323], [3.564272, 7.339738, 12.04323], [5.810133, 5.680385, 11.978928], [2.505699, 1.242401, 12.02636], [3.861375, 5.412152, 10.071862], [6.086361, 3.739551, 10.069808], [2.770461, -0.669113, 10.069808], [7.758891, 5.948618, 10.071862], [4.428411, 1.535219, 10.074402], [5.810133, 5.680385, 8.174654], [8.053515, 4.012415, 8.10806], [4.713015, -0.36794, 8.114306], [6.905608, -2.089885, 8.10806], [3.566752, 7.348355, 8.10806], [7.69098, 6.01037, 6.216692], [4.428411, 1.535219, 5.975735], [3.929287, 5.350401, 6.216692], [6.138785, 3.796176, 6.217535], [2.718038, -0.725738, 6.217535]]}, "relaxed_by_dft_angstrom": {"symbols": ["Pd", "Pd", "Pd", "Pd", "Pd", "Pd", "Pd", "Pd", "Pd", "Pd", "Pd", "Pd", "Pd", "Pd", "Pd", "Pd", "Pd", "Pd", "Pd", "Pd", "Pd", "Pd", "Pd", "Pd", "Pd", "Pd", "Pd", "Pd", "Pd", "Pd", "Pd", "Pd", "Pd", "Pd", "Pd", "Pd", "Pd", "Pd", "Pd", "Pd", "Pd", "Pd", "Pd", "Pd", "Pd", "Pd", "Pd", "Pd", "Pd", "Pd", "Pd", "Pd", "Pd", "Pd", "Pd", "Pd", "Pd", "Pd", "Pd", "Pd", "Pd", "Pd", "Pd", "Pd", "Pd", "Pd", "Pd", "Pd", "Pd", "Pd", "Pd", "Pd", "Pd", "Pd", "Pd", "Pd", "Pd", "Te", "Pd", "Pd", "Pd", "Pd", "Pd", "Pd", "Pd", "Pd", "Pd", "Pd", "Pd", "Pd", "Pd", "Pd", "Pd", "Pd", "Pd", "Pd", "Pd", "Pd", "Pd", "Pd"], "cell": [[8.290332, -2.763444, 0.0], [2.763444, 8.290332, 0.0], [0.0, 0.0, 20.149965]], "positions": [[8.565803, 2.982674, 16.303395], [3.10063, 2.933519, 16.33656], [2.980957, 5.67261, 16.303395], [0.29102, 0.087764, 16.303395], [8.573577, 0.153497, 16.05497], [9.955299, 4.298663, 18.272145], [4.439607, 4.33721, 18.224093], [7.230402, 1.524023, 18.224093], [1.62642, 1.546415, 18.224093], [1.649762, 4.274871, 18.215719], [0.28804, 0.158195, 0.03355], [8.573577, 0.153497, 0.031491], [8.568783, 2.912243, 0.03355], [3.033887, 2.924675, 0.030249], [3.051388, 5.675591, 0.03355], [1.63618, 1.545792, 1.989543], [1.648803, 4.267502, 1.992269], [9.955299, 4.298663, 1.931706], [4.438984, 4.32745, 1.989543], [7.220642, 1.524646, 1.989543], [3.11771, 2.924295, 3.88306], [2.972238, 5.666366, 3.884734], [5.817487, 2.84592, 3.88306], [8.573577, 0.153497, 4.12731], [8.559558, 2.991393, 3.884734], [8.269926, 2.04289, 13.948734], [2.172799, 3.24052, 13.944797], [9.955299, 4.298663, 14.201424], [6.684024, -0.170082, 13.944797], [0.586896, 1.027549, 13.948734], [1.945161, 5.164152, 12.038234], [4.140409, 3.460239, 12.021243], [6.353431, 1.823222, 12.021243], [8.573577, 0.153497, 11.976969], [8.057344, 4.018469, 12.038234], [6.633642, -0.124173, 10.067719], [0.555327, 0.96919, 10.07007], [8.301495, 2.101248, 10.07007], [2.223181, 3.194612, 10.067719], [9.955299, 4.298663, 10.066919], [8.573577, 0.153497, 8.172676], [2.525656, 1.250935, 8.112512], [1.949639, 5.159207, 8.107795], [4.144127, 3.437975, 8.112512], [6.331167, 1.819503, 8.112512], [2.167927, 3.245866, 6.217493], [9.955299, 4.298663, 5.971902], [6.688896, -0.175428, 6.217493], [0.611902, 1.036023, 6.216113], [8.244921, 2.034415, 6.216113], [3.030112, 0.207438, 16.33656], [8.63931, 5.68816, 16.303395], [5.756192, 0.136919, 16.33656], [5.826711, 2.863, 16.33656], [5.810133, 5.680385, 16.05497], [4.428411, 1.535219, 18.299597], [7.207061, -1.204433, 18.215719], [4.452203, 7.046901, 18.215719], [7.168063, 4.313869, 18.215719], [4.417216, -1.266772, 18.224093], [5.817868, 2.929744, 0.030249], [5.810133, 5.680385, 0.031491], [3.038955, 0.140695, 0.030249], [8.568879, 5.685179, 0.03355], [5.822936, 0.145763, 0.030249], [7.160695, 4.314827, 1.992269], [4.417838, -1.257012, 1.989543], [4.428411, 1.535219, 1.923426], [7.208019, -1.197064, 1.992269], [4.459572, 7.045943, 1.992269], [8.648029, 5.694404, 3.884734], [5.739113, 0.146143, 3.88306], [0.297264, 0.079045, 3.884734], [5.810133, 5.680385, 4.12731], [3.039335, 0.224518, 3.88306], [2.72311, -0.720393, 13.944797], [7.699526, 5.984036, 13.948734], [4.428411, 1.535219, 14.281141], [3.920741, 5.376734, 13.948734], [6.133712, 3.790832, 13.944797], [4.716414, -0.389801, 12.021243], [6.911662, -2.093713, 12.038234], [3.562923, 7.342301, 12.038234], [5.810133, 5.680385, 11.976969], [2.503392, 1.247216, 12.021243], [3.862383, 5.408303, 10.07007], [6.087804, 3.74045, 10.067719], [2.769019, -0.670012, 10.067719], [7.757884, 5.952467, 10.07007], [4.428411, 1.535219, 10.075664], [5.810133, 5.680385, 8.172676], [8.052399, 4.013992, 8.107795], [4.712695, -0.367537, 8.112512], [6.907184, -2.088768, 8.107795], [3.567868, 7.346778, 8.107795], [7.691051, 6.009041, 6.216113], [4.428411, 1.535219, 5.976905], [3.929215, 5.351729, 6.216113], [6.139058, 3.795704, 6.217493], [2.717765, -0.725266, 6.217493]]}}, {"cell": "Σ5(100) twist boundary with one Te", "site": "in place of one Pd, 0.0 Å from site 3, with like sites only 2.72 Å apart, 12 neighbours at 2.69–2.90 Å and the next at 3.85", "energy_from_the_grain_eV": -0.054, "k_mesh": [4, 4, 2], "energy_eV": -698576.421251021, "stress_GPa": [[1.5164, -0.0187, -0.0572], [-0.0187, 1.5429, -0.056], [-0.0572, -0.056, -1.0013]], "total_site_moment_bohr_magnetons": 0.0, "start_made_by": "relaxation in the learned potential PET-OMat", "start_angstrom": {"symbols": ["Pd", "Pd", "Pd", "Pd", "Pd", "Pd", "Pd", "Pd", "Pd", "Pd", "Pd", "Pd", "Pd", "Pd", "Pd", "Pd", "Pd", "Pd", "Pd", "Pd", "Pd", "Pd", "Pd", "Pd", "Pd", "Pd", "Pd", "Pd", "Pd", "Pd", "Pd", "Pd", "Pd", "Pd", "Pd", "Pd", "Pd", "Pd", "Pd", "Pd", "Pd", "Pd", "Pd", "Pd", "Pd", "Pd", "Pd", "Pd", "Pd", "Pd", "Pd", "Pd", "Pd", "Pd", "Pd", "Pd", "Pd", "Pd", "Pd", "Pd", "Pd", "Pd", "Pd", "Pd", "Pd", "Pd", "Pd", "Pd", "Pd", "Pd", "Pd", "Pd", "Pd", "Pd", "Pd", "Pd", "Pd", "Pd", "Pd", "Pd", "Te", "Pd", "Pd", "Pd", "Pd", "Pd", "Pd", "Pd", "Pd", "Pd", "Pd", "Pd", "Pd", "Pd", "Pd", "Pd", "Pd", "Pd", "Pd", "Pd"], "cell": [[8.290332, -2.763444, 0.0], [2.763444, 8.290332, 0.0], [0.0, 0.0, 20.149965]], "positions": [[8.570279, 2.996911, 16.304442], [3.121515, 2.945697, 16.307727], [2.985931, 5.685445, 16.312604], [0.312475, 0.091476, 16.30711], [8.584941, 0.164274, 16.075896], [9.964746, 4.308048, 18.269866], [4.44864, 4.337192, 18.21065], [7.233076, 1.534643, 18.211136], [1.645615, 1.561585, 18.211103], [1.661788, 4.283679, 18.211388], [0.297295, 0.172248, 0.020747], [8.58268, 0.162381, 0.02166], [8.577124, 2.916653, 0.021819], [3.044398, 2.93204, 0.022448], [3.065751, 5.685982, 0.020513], [1.642544, 1.554515, 1.982095], [1.659143, 4.275954, 1.980922], [9.961647, 4.306731, 1.919018], [4.448212, 4.336086, 1.979929], [7.229106, 1.530175, 1.980872], [3.126493, 2.935647, 3.875881], [2.979345, 5.675894, 3.871756], [5.827059, 2.850316, 3.874721], [8.575359, 0.155593, 4.11819], [8.566849, 2.995947, 3.87719], [8.252517, 2.043571, 13.963794], [2.147239, 3.232404, 13.965988], [9.960746, 4.297489, 14.208638], [6.713617, -0.172282, 13.987521], [0.596655, 1.030555, 13.962564], [1.938827, 5.147027, 12.05179], [4.128495, 3.436021, 12.051235], [6.322791, 1.814235, 12.059026], [8.578863, 0.146079, 11.988431], [8.045923, 4.000512, 12.053046], [6.62488, -0.12917, 10.075357], [0.552699, 0.961613, 10.077125], [8.293284, 2.090645, 10.078005], [2.2182, 3.184006, 10.0756], [9.950021, 4.284264, 10.076991], [8.569876, 0.147159, 8.173354], [2.516431, 1.246338, 8.104888], [1.941398, 5.150708, 8.105589], [4.135063, 3.435957, 8.104348], [6.326995, 1.813353, 8.106513], [2.161819, 3.241191, 6.206512], [9.94813, 4.294139, 5.965617], [6.685611, -0.183834, 6.211227], [0.603951, 1.031105, 6.214431], [8.237617, 2.027278, 6.206366], [3.056249, 0.237536, 16.329436], [8.662319, 5.702165, 16.307718], [5.751466, 0.155879, 16.326087], [5.826427, 2.853673, 16.312044], [5.820067, 5.673482, 16.077808], [4.437841, 1.54868, 18.278196], [7.218191, -1.190662, 18.210804], [4.467854, 7.059554, 18.210536], [7.174337, 4.31807, 18.207121], [4.429166, -1.254043, 18.210541], [5.824428, 2.93659, 0.021598], [5.820061, 5.688084, 0.019907], [3.050797, 0.151276, 0.019729], [8.573489, 5.693183, 0.020414], [5.830066, 0.156593, 0.020227], [7.169864, 4.319766, 1.982274], [4.423515, -1.250668, 1.980805], [4.434968, 1.542222, 1.917313], [7.211443, -1.192081, 1.981165], [4.466218, 7.057464, 1.979984], [8.652161, 5.701336, 3.879064], [5.744181, 0.150527, 3.87439], [0.300837, 0.08498, 3.87702], [5.812639, 5.685462, 4.119701], [3.041762, 0.231429, 3.877472], [2.640109, -0.758766, 14.020403], [7.677739, 5.996198, 13.965525], [4.414545, 1.546089, 14.234586], [3.903633, 5.303973, 13.97175], [6.13463, 3.785527, 13.965231], [4.693298, -0.350597, 12.10825], [6.91844, -2.102845, 12.05098], [3.557332, 7.321703, 12.054334], [5.790379, 5.660027, 11.990901], [2.519711, 1.227087, 12.065781], [3.852721, 5.391614, 10.073439], [6.07865, 3.727325, 10.073247], [2.752739, -0.681276, 10.062853], [7.74903, 5.937849, 10.073257], [4.415182, 1.541401, 10.062004], [5.800953, 5.670396, 8.167071], [8.047897, 4.002684, 8.108252], [4.705263, -0.374459, 8.10059], [6.899666, -2.096636, 8.110749], [3.555122, 7.337878, 8.107108], [7.687058, 6.000636, 6.212125], [4.425407, 1.533987, 5.966789], [3.919522, 5.350133, 6.207055], [6.132705, 3.793557, 6.212574], [2.708705, -0.729785, 6.209344]]}, "relaxed_by_dft_angstrom": {"symbols": ["Pd", "Pd", "Pd", "Pd", "Pd", "Pd", "Pd", "Pd", "Pd", "Pd", "Pd", "Pd", "Pd", "Pd", "Pd", "Pd", "Pd", "Pd", "Pd", "Pd", "Pd", "Pd", "Pd", "Pd", "Pd", "Pd", "Pd", "Pd", "Pd", "Pd", "Pd", "Pd", "Pd", "Pd", "Pd", "Pd", "Pd", "Pd", "Pd", "Pd", "Pd", "Pd", "Pd", "Pd", "Pd", "Pd", "Pd", "Pd", "Pd", "Pd", "Pd", "Pd", "Pd", "Pd", "Pd", "Pd", "Pd", "Pd", "Pd", "Pd", "Pd", "Pd", "Pd", "Pd", "Pd", "Pd", "Pd", "Pd", "Pd", "Pd", "Pd", "Pd", "Pd", "Pd", "Pd", "Pd", "Pd", "Pd", "Pd", "Pd", "Te", "Pd", "Pd", "Pd", "Pd", "Pd", "Pd", "Pd", "Pd", "Pd", "Pd", "Pd", "Pd", "Pd", "Pd", "Pd", "Pd", "Pd", "Pd", "Pd"], "cell": [[8.290332, -2.763444, 0.0], [2.763444, 8.290332, 0.0], [0.0, 0.0, 20.149965]], "positions": [[8.569093, 2.998117, 16.305075], [3.117386, 2.940475, 16.311964], [2.985043, 5.683374, 16.315647], [0.313327, 0.093174, 16.309183], [8.580948, 0.165474, 16.07431], [9.963049, 4.309771, 18.267522], [4.449301, 4.337116, 18.209288], [7.232778, 1.536012, 18.213107], [1.64671, 1.559814, 18.210849], [1.660604, 4.282277, 18.210258], [0.297324, 0.171808, 0.020923], [8.58375, 0.164086, 0.022344], [8.577541, 2.918132, 0.021752], [3.045483, 2.932228, 0.022556], [3.064243, 5.685021, 0.020877], [1.643535, 1.554299, 1.982256], [1.659748, 4.275602, 1.981152], [9.961325, 4.307429, 1.918637], [4.450091, 4.336619, 1.980977], [7.2296, 1.531293, 1.981231], [3.127601, 2.934808, 3.874744], [2.9808, 5.67725, 3.87071], [5.828773, 2.850175, 3.875447], [8.577781, 0.153583, 4.11533], [8.568495, 2.995243, 3.876281], [8.253582, 2.046524, 13.96504], [2.150996, 3.236073, 13.968403], [9.960106, 4.299636, 14.208573], [6.699058, -0.162189, 13.980749], [0.587328, 1.034177, 13.96327], [1.937944, 5.148052, 12.054343], [4.128156, 3.442552, 12.051642], [6.317634, 1.808519, 12.058165], [8.580615, 0.147721, 11.995105], [8.045309, 3.997889, 12.049863], [6.629049, -0.130271, 10.072208], [0.555913, 0.963142, 10.0782], [8.29365, 2.089833, 10.078678], [2.216038, 3.182587, 10.076793], [9.951737, 4.285211, 10.076807], [8.572786, 0.145863, 8.170398], [2.515246, 1.24566, 8.101409], [1.940396, 5.149353, 8.10512], [4.13666, 3.432871, 8.105755], [6.330848, 1.810653, 8.106281], [2.165304, 3.238878, 6.205431], [9.949941, 4.293467, 5.966254], [6.687232, -0.186751, 6.212062], [0.606736, 1.029194, 6.210759], [8.239912, 2.025992, 6.205162], [3.060484, 0.226729, 16.333612], [8.661472, 5.704189, 16.305576], [5.758578, 0.157249, 16.333279], [5.828818, 2.858802, 16.313214], [5.821083, 5.677742, 16.075341], [4.438479, 1.550982, 18.276708], [7.220496, -1.190807, 18.213158], [4.465499, 7.057576, 18.211536], [7.173814, 4.320625, 18.207148], [4.429321, -1.252572, 18.21112], [5.824732, 2.936605, 0.022542], [5.819525, 5.688064, 0.019715], [3.050659, 0.151632, 0.019443], [8.572374, 5.694292, 0.020027], [5.829593, 0.156694, 0.02124], [7.170194, 4.32086, 1.982383], [4.423685, -1.250389, 1.982386], [4.434979, 1.541688, 1.918277], [7.211697, -1.190896, 1.980032], [4.466867, 7.057794, 1.979632], [8.652407, 5.701855, 3.879643], [5.746519, 0.151024, 3.875886], [0.299747, 0.085112, 3.874557], [5.813997, 5.684225, 4.120553], [3.042701, 0.23001, 3.8789], [2.639516, -0.747551, 14.014469], [7.677489, 5.991156, 13.95989], [4.412244, 1.554504, 14.240828], [3.900157, 5.314922, 13.974882], [6.12965, 3.785079, 13.962012], [4.685889, -0.364976, 12.085204], [6.918488, -2.100871, 12.051745], [3.55329, 7.325186, 12.055005], [5.785148, 5.657353, 11.99367], [2.5255, 1.231887, 12.071149], [3.850395, 5.389317, 10.073564], [6.077603, 3.724997, 10.073593], [2.748203, -0.68061, 10.062643], [7.749385, 5.942504, 10.075711], [4.414386, 1.538352, 10.060998], [5.799586, 5.667112, 8.167799], [8.046627, 4.003746, 8.112202], [4.704179, -0.377158, 8.099688], [6.904279, -2.097963, 8.109572], [3.556372, 7.33641, 8.106437], [7.689508, 5.993379, 6.214316], [4.427746, 1.533286, 5.968317], [3.919968, 5.34726, 6.206036], [6.131725, 3.790284, 6.214533], [2.712884, -0.734831, 6.210127]]}}], "run_times": ["r²SCAN equation of state in the DFT code (1 atoms): 6 s on 16 vCPUs (AMD EPYC).", "vibrations with the learned potential PET-OMat (108 atoms): 68 s on 16 vCPUs (Intel Xeon).", "search for sites, and vibrations, with the learned potential PET-OMat, 4 runs (88 to 108 atoms): 67 to 244 s each on 16 vCPUs (AMD EPYC, Intel Xeon).", "r²SCAN relaxation, 14 runs (88 to 108 atoms): 31 to 669 s each on 16 vCPUs (AMD EPYC, Intel Xeon).", "search for the boundary's structure with the learned potential PET-OMat, 3 runs (88 to 100 atoms): 54 to 67 s each on 16 vCPUs (AMD EPYC, Intel Xeon)."]}